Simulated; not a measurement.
{"material": "Ag in Rh at 800 K", "family": "solutes at the grain boundaries of liners, plugs and other chip metals", "design": {"metal": "Rh", "solute": "Ag", "kelvin": 800}, "subject": "A solute's segregation to high-angle grain boundaries of a metal", "method": "The DFT code: r²SCAN with PAW at 420 eV and Gaussian smearing of 0.2 eV, extrapolated to none, with spin where the host is Co, and a starting spin on solutes that may keep one. One solute lies in a crystal of 96 to 128 atoms, or at one of three high-angle boundaries in a periodic bicrystal of 80 to 112. The learned potential PET-OMat (or PET-MAD, for Ti, and for O and F in Co, Mo and W) picks up to four sites at each, and DFT relaxes them. The boundaries' widths, the harmonic vibrations and the thermal expansion come from such a potential. White and Coghlan's isotherm combines the sites. Each energy is corrected, from DFT's stress, for the strain that the cell would release if the grain could swell or the boundary widen. The boundary's stiffness is the potential's.", "check_against_measurements": {"summary": "No usable free energy of one solute was found measured in any of these metals, so the checks are on others. On fourteen pairs in Cu, Ni, Al, Pt and Nb, the change between two solutes was 0.28 eV off, against 0.46 for predicting no change, and on ten in Fe it was 0.55 against 0.35, mostly since P and S were 1.1 and 0.7 eV too strong, with nearly every large change in the right direction. The measured values were about 0.6 of ours, so the error grows with the strength. Four pairs in hcp metals were checked, which is too few for a verdict. Ca and Y in Mg (−0.37 and −0.25 eV) were near the −0.32 and −0.27 that we derived from single boundaries' profiles (Mouhib 2024, whose own value from the peak is about −0.16, and Robson 2016). Co and Cr in Zr were too strong by 1.2 and 0.5 eV, against tracer diffusion's −0.07 and 0 (Corvalán Moya 2007), and the cause is unchecked. In an as-grown Ru film, which needn't be at equilibrium, one impurity that segregates in our calculation wasn't enriched at the boundaries (Wang and co-workers). Nothing checks the deepest site or the added volume, and the clean boundaries' energies, which the reports print, failed a check against hot metals, by threefold in W and Mo.", "properties": {"free energy of segregation to the boundaries": {"bar": "unchecked", "least_change_taken_as_resolved": "0.7 eV"}}, "failed": {"a clean boundary's energy": "an error in a change of 0.60 in the logarithm, against a bar of 0.30 and 0.50 for predicting no change"}}, "limits": "Three ordered boundaries stand for a polycrystal's. The sites fill independently, so solutes neither attract nor repel one another, beyond their own images 5 to 10 Å away. Whether the solute would dissolve or precipitate isn't tested. A site is set aside if the boundary rebuilds around it and stays so without the solute. In the small cell one grain can slide about 1 Å towards a solute. Such sites are kept, and their number is rough. A solute with no preference comes out near −0.05 eV, since the sites that are counted can make several monolayers. The boundaries in Ti, hcp Co and Au include twins or other boundaries of low energy, since some that are more general rebuild in the potential. r²SCAN in the DFT code gives hcp Co a fault of −75 mJ/m², against a measured 27 (Korner 1983), and magnetises Pd, which is held nonmagnetic here. The causes are unchecked. A solute with spin starts from one state in each cell, and no lower one is sought. In test cells of non-magnetic metals, of which only Cu's had a grain boundary, other starts lowered none by more than 0.13 eV, except Co in Au (0.7 eV). At the twist boundaries of Ti and hcp Co, the k-mesh lacks some of the cell's symmetry along its long axis, which the DFT code may warn of. The effect wasn't measured.", "values": [{"property": "volume that one dissolved atom adds", "value": 3.095, "unit": "Å³"}, {"property": "free energy of segregation to the boundaries", "value": -0.524, "unit": "eV"}, {"property": "segregation energy at the deepest site that was calculated", "value": -0.821, "unit": "eV"}], "free_energy_of_segregation_eV_by_kelvin": {"400": -0.542, "500": -0.536, "600": -0.531, "700": -0.527, "800": -0.524, "900": -0.522}, "report": "Rh is fcc here, with a = 3.800 Å and a bulk modulus of 282 GPa.\nIn the grain, Ag (in place of one Rh, 12 neighbours at 2.73 Å and the next at 3.79) changes the volume by +3.09 Å³, or +23% of one Rh atom's. The learned potential PET-OMat relaxed that cell, and r²SCAN relaxed it further.\nThe energy to move one Ag from the grain to each site, without vibrations, so that a negative one attracts it. The learned potential PET-OMat picked and first relaxed these sites, and r²SCAN in the DFT code relaxed them further wherever its forces asked for that. A site's number names a place in that clean boundary, and is the same for every solute in this metal. Its count can take in other sites that are nearly alike.\n  Σ5(210) tilt, clean 1.48 J/m² at 0 K:\n    -0.82 eV, counted as 6.2 sites/nm² (in place of one Rh, 0.0 Å from site 2, 12 neighbours at 2.82–2.88 Å and the next at 3.80)\n    -0.50 eV, counted as 6.2 sites/nm² (in place of one Rh, 0.2 Å from site 3, 11 neighbours at 2.68–2.93 Å and the next at 3.46)\n    -0.44 eV, counted as 6.2 sites/nm² (in place of one Rh, 0.3 Å from site 3, 11 neighbours at 2.68–2.97 Å and the next at 3.44)\n  Σ9(221) tilt, clean 1.19 J/m² at 0 K:\n    -0.32 eV, counted as 9.2 sites/nm² (in place of one Rh, 0.1 Å from site 3, with like sites only 2.69 Å apart, 12 neighbours at 2.68–3.16 Å and the next at 3.63)\n    -0.24 eV, counted as 9.2 sites/nm² (in place of one Rh, 0.1 Å from site 2, with like sites only 2.69 Å apart, 11 neighbours at 2.54–3.17 Å and the next at 3.64)\n    -0.17 eV, counted as 9.2 sites/nm² (in place of one Rh, 0.1 Å from site 4, with like sites only 2.69 Å apart, 11 neighbours at 2.67–2.80 Å and the next at 3.67)\n  Σ5(100) twist, clean 1.22 J/m² at 0 K:\n    -0.69 eV, counted as 5.5 sites/nm² (in place of one Rh, 0.0 Å from site 2, 12 neighbours at 2.78–2.84 Å and the next at 3.78)\n    -0.31 eV, counted as 22.2 sites/nm² (in place of one Rh, 0.1 Å from site 1, with like sites only 2.46 Å apart, 10 neighbours at 2.53–2.82 Å and the next at 3.29)\n    Sites set aside, since the metal stayed rebuilt in the potential once the solute was gone: 1.\nTo the three boundaries together, at 800 K and a quarter of a monolayer, the free energy of segregation is -0.52 eV. It would be -0.54 without the vibrations and thermal expansion, which are the learned potential's, on the structures that it relaxed.", "cells": [{"cell": "clean grain", "k_mesh": [6, 6, 6], "energy_eV": -692849.3279165209, "stress_GPa": [[-0.2297, 0.0, -0.0], [0.0, -0.2297, 0.0], [-0.0, 0.0, -0.2297]], "total_site_moment_bohr_magnetons": 0.0, "start_made_by": "the ideal lattice", "start_angstrom": {"symbols": ["Rh", "Rh", "Rh", "Rh", "Rh", "Rh", "Rh", "Rh", "Rh", "Rh", "Rh", "Rh", "Rh", "Rh", "Rh", "Rh", "Rh", "Rh", "Rh", "Rh", "Rh", "Rh", "Rh", "Rh", "Rh", "Rh", "Rh", "Rh", "Rh", "Rh", "Rh", "Rh", "Rh", "Rh", "Rh", "Rh", "Rh", "Rh", "Rh", "Rh", "Rh", "Rh", "Rh", "Rh", "Rh", "Rh", "Rh", "Rh", "Rh", "Rh", "Rh", "Rh", "Rh", "Rh", "Rh", "Rh", "Rh", "Rh", "Rh", "Rh", "Rh", "Rh", "Rh", "Rh", "Rh", "Rh", "Rh", "Rh", "Rh", "Rh", "Rh", "Rh", "Rh", "Rh", "Rh", "Rh", "Rh", "Rh", "Rh", "Rh", "Rh", "Rh", "Rh", "Rh", "Rh", "Rh", "Rh", "Rh", "Rh", "Rh", "Rh", "Rh", "Rh", "Rh", "Rh", "Rh", "Rh", "Rh", "Rh", "Rh", "Rh", "Rh", "Rh", "Rh", "Rh", "Rh", "Rh", "Rh"], "cell": [[11.3991, 0.0, 0.0], [0.0, 11.3991, 0.0], [0.0, 0.0, 11.3991]], "positions": [[0.0, 0.0, 0.0], [0.0, 1.89985, 1.89985], [1.89985, 0.0, 1.89985], [1.89985, 1.89985, 0.0], [0.0, 0.0, 3.7997], [0.0, 1.89985, 5.69955], [1.89985, 0.0, 5.69955], [1.89985, 1.89985, 3.7997], [0.0, 0.0, 7.5994], [0.0, 1.89985, 9.49925], [1.89985, 0.0, 9.49925], [1.89985, 1.89985, 7.5994], [0.0, 3.7997, 0.0], [0.0, 5.69955, 1.89985], [1.89985, 3.7997, 1.89985], [1.89985, 5.69955, 0.0], [0.0, 3.7997, 3.7997], [0.0, 5.69955, 5.69955], [1.89985, 3.7997, 5.69955], [1.89985, 5.69955, 3.7997], [0.0, 3.7997, 7.5994], [0.0, 5.69955, 9.49925], [1.89985, 3.7997, 9.49925], [1.89985, 5.69955, 7.5994], [0.0, 7.5994, 0.0], [0.0, 9.49925, 1.89985], [1.89985, 7.5994, 1.89985], [1.89985, 9.49925, 0.0], [0.0, 7.5994, 3.7997], [0.0, 9.49925, 5.69955], [1.89985, 7.5994, 5.69955], [1.89985, 9.49925, 3.7997], [0.0, 7.5994, 7.5994], [0.0, 9.49925, 9.49925], [1.89985, 7.5994, 9.49925], [1.89985, 9.49925, 7.5994], [3.7997, 0.0, 0.0], [3.7997, 1.89985, 1.89985], [5.69955, 0.0, 1.89985], [5.69955, 1.89985, 0.0], [3.7997, 0.0, 3.7997], [3.7997, 1.89985, 5.69955], [5.69955, 0.0, 5.69955], [5.69955, 1.89985, 3.7997], [3.7997, 0.0, 7.5994], [3.7997, 1.89985, 9.49925], [5.69955, 0.0, 9.49925], [5.69955, 1.89985, 7.5994], [3.7997, 3.7997, 0.0], [3.7997, 5.69955, 1.89985], [5.69955, 3.7997, 1.89985], [5.69955, 5.69955, 0.0], [3.7997, 3.7997, 3.7997], [3.7997, 5.69955, 5.69955], [5.69955, 3.7997, 5.69955], [5.69955, 5.69955, 3.7997], [3.7997, 3.7997, 7.5994], [3.7997, 5.69955, 9.49925], [5.69955, 3.7997, 9.49925], [5.69955, 5.69955, 7.5994], [3.7997, 7.5994, 0.0], [3.7997, 9.49925, 1.89985], [5.69955, 7.5994, 1.89985], [5.69955, 9.49925, 0.0], [3.7997, 7.5994, 3.7997], [3.7997, 9.49925, 5.69955], [5.69955, 7.5994, 5.69955], [5.69955, 9.49925, 3.7997], [3.7997, 7.5994, 7.5994], [3.7997, 9.49925, 9.49925], [5.69955, 7.5994, 9.49925], [5.69955, 9.49925, 7.5994], [7.5994, 0.0, 0.0], [7.5994, 1.89985, 1.89985], [9.49925, 0.0, 1.89985], [9.49925, 1.89985, 0.0], [7.5994, 0.0, 3.7997], [7.5994, 1.89985, 5.69955], [9.49925, 0.0, 5.69955], [9.49925, 1.89985, 3.7997], [7.5994, 0.0, 7.5994], [7.5994, 1.89985, 9.49925], [9.49925, 0.0, 9.49925], [9.49925, 1.89985, 7.5994], [7.5994, 3.7997, 0.0], [7.5994, 5.69955, 1.89985], [9.49925, 3.7997, 1.89985], [9.49925, 5.69955, 0.0], [7.5994, 3.7997, 3.7997], [7.5994, 5.69955, 5.69955], [9.49925, 3.7997, 5.69955], [9.49925, 5.69955, 3.7997], [7.5994, 3.7997, 7.5994], [7.5994, 5.69955, 9.49925], [9.49925, 3.7997, 9.49925], [9.49925, 5.69955, 7.5994], [7.5994, 7.5994, 0.0], [7.5994, 9.49925, 1.89985], [9.49925, 7.5994, 1.89985], [9.49925, 9.49925, 0.0], [7.5994, 7.5994, 3.7997], [7.5994, 9.49925, 5.69955], [9.49925, 7.5994, 5.69955], [9.49925, 9.49925, 3.7997], [7.5994, 7.5994, 7.5994], [7.5994, 9.49925, 9.49925], [9.49925, 7.5994, 9.49925], [9.49925, 9.49925, 7.5994]]}, "relaxed_by_dft_angstrom": {"symbols": ["Rh", "Rh", "Rh", "Rh", "Rh", "Rh", "Rh", "Rh", "Rh", "Rh", "Rh", "Rh", "Rh", "Rh", "Rh", "Rh", "Rh", "Rh", "Rh", "Rh", "Rh", "Rh", "Rh", "Rh", "Rh", "Rh", "Rh", "Rh", "Rh", "Rh", "Rh", "Rh", "Rh", "Rh", "Rh", "Rh", "Rh", "Rh", "Rh", "Rh", "Rh", "Rh", "Rh", "Rh", "Rh", "Rh", "Rh", "Rh", "Rh", "Rh", "Rh", "Rh", "Rh", "Rh", "Rh", "Rh", "Rh", "Rh", "Rh", "Rh", "Rh", "Rh", "Rh", "Rh", "Rh", "Rh", "Rh", "Rh", "Rh", "Rh", "Rh", "Rh", "Rh", "Rh", "Rh", "Rh", "Rh", "Rh", "Rh", "Rh", "Rh", "Rh", "Rh", "Rh", "Rh", "Rh", "Rh", "Rh", "Rh", "Rh", "Rh", "Rh", "Rh", "Rh", "Rh", "Rh", "Rh", "Rh", "Rh", "Rh", "Rh", "Rh", "Rh", "Rh", "Rh", "Rh", "Rh", "Rh"], "cell": [[11.3991, 0.0, 0.0], [0.0, 11.3991, 0.0], [0.0, 0.0, 11.3991]], "positions": [[-0.0, -0.0, -0.0], [-0.0, 1.89985, 1.89985], [1.89985, -0.0, 1.89985], [1.89985, 1.89985, -0.0], [-0.0, -0.0, 3.7997], [-0.0, 1.89985, 5.69955], [1.89985, -0.0, 5.69955], [1.89985, 1.89985, 3.7997], [-0.0, -0.0, 7.5994], [-0.0, 1.89985, 9.49925], [1.89985, -0.0, 9.49925], [1.89985, 1.89985, 7.5994], [-0.0, 3.7997, -0.0], [-0.0, 5.69955, 1.89985], [1.89985, 3.7997, 1.89985], [1.89985, 5.69955, -0.0], [-0.0, 3.7997, 3.7997], [-0.0, 5.69955, 5.69955], [1.89985, 3.7997, 5.69955], [1.89985, 5.69955, 3.7997], [-0.0, 3.7997, 7.5994], [-0.0, 5.69955, 9.49925], [1.89985, 3.7997, 9.49925], [1.89985, 5.69955, 7.5994], [-0.0, 7.5994, -0.0], [-0.0, 9.49925, 1.89985], [1.89985, 7.5994, 1.89985], [1.89985, 9.49925, -0.0], [-0.0, 7.5994, 3.7997], [-0.0, 9.49925, 5.69955], [1.89985, 7.5994, 5.69955], [1.89985, 9.49925, 3.7997], [-0.0, 7.5994, 7.5994], [-0.0, 9.49925, 9.49925], [1.89985, 7.5994, 9.49925], [1.89985, 9.49925, 7.5994], [3.7997, -0.0, -0.0], [3.7997, 1.89985, 1.89985], [5.69955, -0.0, 1.89985], [5.69955, 1.89985, -0.0], [3.7997, -0.0, 3.7997], [3.7997, 1.89985, 5.69955], [5.69955, -0.0, 5.69955], [5.69955, 1.89985, 3.7997], [3.7997, -0.0, 7.5994], [3.7997, 1.89985, 9.49925], [5.69955, -0.0, 9.49925], [5.69955, 1.89985, 7.5994], [3.7997, 3.7997, -0.0], [3.7997, 5.69955, 1.89985], [5.69955, 3.7997, 1.89985], [5.69955, 5.69955, -0.0], [3.7997, 3.7997, 3.7997], [3.7997, 5.69955, 5.69955], [5.69955, 3.7997, 5.69955], [5.69955, 5.69955, 3.7997], [3.7997, 3.7997, 7.5994], [3.7997, 5.69955, 9.49925], [5.69955, 3.7997, 9.49925], [5.69955, 5.69955, 7.5994], [3.7997, 7.5994, -0.0], [3.7997, 9.49925, 1.89985], [5.69955, 7.5994, 1.89985], [5.69955, 9.49925, -0.0], [3.7997, 7.5994, 3.7997], [3.7997, 9.49925, 5.69955], [5.69955, 7.5994, 5.69955], [5.69955, 9.49925, 3.7997], [3.7997, 7.5994, 7.5994], [3.7997, 9.49925, 9.49925], [5.69955, 7.5994, 9.49925], [5.69955, 9.49925, 7.5994], [7.5994, -0.0, -0.0], [7.5994, 1.89985, 1.89985], [9.49925, -0.0, 1.89985], [9.49925, 1.89985, -0.0], [7.5994, -0.0, 3.7997], [7.5994, 1.89985, 5.69955], [9.49925, -0.0, 5.69955], [9.49925, 1.89985, 3.7997], [7.5994, -0.0, 7.5994], [7.5994, 1.89985, 9.49925], [9.49925, -0.0, 9.49925], [9.49925, 1.89985, 7.5994], [7.5994, 3.7997, -0.0], [7.5994, 5.69955, 1.89985], [9.49925, 3.7997, 1.89985], [9.49925, 5.69955, -0.0], [7.5994, 3.7997, 3.7997], [7.5994, 5.69955, 5.69955], [9.49925, 3.7997, 5.69955], [9.49925, 5.69955, 3.7997], [7.5994, 3.7997, 7.5994], [7.5994, 5.69955, 9.49925], [9.49925, 3.7997, 9.49925], [9.49925, 5.69955, 7.5994], [7.5994, 7.5994, -0.0], [7.5994, 9.49925, 1.89985], [9.49925, 7.5994, 1.89985], [9.49925, 9.49925, -0.0], [7.5994, 7.5994, 3.7997], [7.5994, 9.49925, 5.69955], [9.49925, 7.5994, 5.69955], [9.49925, 9.49925, 3.7997], [7.5994, 7.5994, 7.5994], [7.5994, 9.49925, 9.49925], [9.49925, 7.5994, 9.49925], [9.49925, 9.49925, 7.5994]]}}, {"cell": "grain with one Ag", "site": "in place of one Rh, 12 neighbours at 2.73 Å and the next at 3.79", "energy_from_the_grain_eV": 0.0, "k_mesh": [6, 6, 6], "energy_eV": -694036.8885563929, "stress_GPa": [[-0.8191, 0.0, -0.0], [0.0, -0.8191, -0.0], [-0.0, -0.0, -0.8191]], "total_site_moment_bohr_magnetons": 0.0, "start_made_by": "relaxation in the learned potential PET-OMat", "start_angstrom": {"symbols": ["Ag", "Rh", "Rh", "Rh", "Rh", "Rh", "Rh", "Rh", "Rh", "Rh", "Rh", "Rh", "Rh", "Rh", "Rh", "Rh", "Rh", "Rh", "Rh", "Rh", "Rh", "Rh", "Rh", "Rh", "Rh", "Rh", "Rh", "Rh", "Rh", "Rh", "Rh", "Rh", "Rh", "Rh", "Rh", "Rh", "Rh", "Rh", "Rh", "Rh", "Rh", "Rh", "Rh", "Rh", "Rh", "Rh", "Rh", "Rh", "Rh", "Rh", "Rh", "Rh", "Rh", "Rh", "Rh", "Rh", "Rh", "Rh", "Rh", "Rh", "Rh", "Rh", "Rh", "Rh", "Rh", "Rh", "Rh", "Rh", "Rh", "Rh", "Rh", "Rh", "Rh", "Rh", "Rh", "Rh", "Rh", "Rh", "Rh", "Rh", "Rh", "Rh", "Rh", "Rh", "Rh", "Rh", "Rh", "Rh", "Rh", "Rh", "Rh", "Rh", "Rh", "Rh", "Rh", "Rh", "Rh", "Rh", "Rh", "Rh", "Rh", "Rh", "Rh", "Rh", "Rh", "Rh", "Rh", "Rh"], "cell": [[11.3991, 0.0, 0.0], [0.0, 11.3991, 0.0], [0.0, 0.0, 11.3991]], "positions": [[0.001142, 0.002503, 0.005775], [0.001142, 1.934379, 1.937651], [1.933017, 0.002503, 1.937651], [1.933017, 1.934379, 0.005775], [0.001142, 0.002503, 3.792864], [0.001142, 1.901976, 5.705325], [1.900614, 0.002503, 5.705325], [1.903279, 1.904641, 3.80909], [0.001142, 0.002503, 7.617786], [0.001142, 1.934379, 9.472999], [1.933017, 0.002503, 9.472999], [1.903279, 1.904641, 7.60156], [0.001142, 3.789592, 0.005775], [0.001142, 5.702053, 1.905248], [1.903279, 3.805818, 1.907913], [1.900614, 5.702053, 0.005775], [0.001142, 3.807058, 3.81033], [0.001142, 5.702053, 5.705325], [1.902924, 3.8037, 5.705325], [1.902924, 5.702053, 3.806972], [0.001142, 3.807058, 7.600321], [0.001142, 5.702053, 9.505402], [1.903279, 3.805818, 9.502738], [1.902924, 5.702053, 7.603678], [0.001142, 7.614514, 0.005775], [0.001142, 9.469728, 1.937651], [1.903279, 7.598288, 1.907913], [1.933017, 9.469728, 0.005775], [0.001142, 7.597049, 3.81033], [0.001142, 9.50213, 5.705325], [1.902924, 7.600407, 5.705325], [1.903279, 9.499466, 3.80909], [0.001142, 7.597049, 7.600321], [0.001142, 9.469728, 9.472999], [1.903279, 7.598288, 9.502738], [1.903279, 9.499466, 7.60156], [3.78823, 0.002503, 0.005775], [3.804456, 1.904641, 1.907913], [5.700692, 0.002503, 1.905248], [5.700692, 1.901976, 0.005775], [3.805696, 0.002503, 3.81033], [3.802338, 1.904285, 5.705325], [5.700692, 0.002503, 5.705325], [5.700692, 1.904285, 3.806972], [3.805696, 0.002503, 7.600321], [3.804456, 1.904641, 9.502738], [5.700692, 0.002503, 9.505402], [5.700692, 1.904285, 7.603678], [3.805696, 3.807058, 0.005775], [3.802338, 5.702053, 1.907557], [5.700692, 3.8037, 1.907557], [5.700692, 5.702053, 0.005775], [3.80196, 3.803321, 3.806593], [3.802017, 5.702053, 5.705325], [5.700692, 3.803378, 5.705325], [5.700692, 5.702053, 3.80665], [3.80196, 3.803321, 7.604057], [3.802338, 5.702053, 9.503093], [5.700692, 3.8037, 9.503093], [5.700692, 5.702053, 7.604], [3.805696, 7.597049, 0.005775], [3.804456, 9.499466, 1.907913], [5.700692, 7.600407, 1.907557], [5.700692, 9.50213, 0.005775], [3.80196, 7.600785, 3.806593], [3.802338, 9.499821, 5.705325], [5.700692, 7.600728, 5.705325], [5.700692, 9.499821, 3.806972], [3.80196, 7.600785, 7.604057], [3.804456, 9.499466, 9.502738], [5.700692, 7.600407, 9.503093], [5.700692, 9.499821, 7.603678], [7.613153, 0.002503, 0.005775], [7.596927, 1.904641, 1.907913], [9.468366, 0.002503, 1.937651], [9.468366, 1.934379, 0.005775], [7.595687, 0.002503, 3.81033], [7.599045, 1.904285, 5.705325], [9.500769, 0.002503, 5.705325], [9.498104, 1.904641, 3.80909], [7.595687, 0.002503, 7.600321], [7.596927, 1.904641, 9.502738], [9.468366, 0.002503, 9.472999], [9.498104, 1.904641, 7.60156], [7.595687, 3.807058, 0.005775], [7.599045, 5.702053, 1.907557], [9.498104, 3.805818, 1.907913], [9.500769, 5.702053, 0.005775], [7.599423, 3.803321, 3.806593], [7.599366, 5.702053, 5.705325], [9.498459, 3.8037, 5.705325], [9.498459, 5.702053, 3.806972], [7.599423, 3.803321, 7.604057], [7.599045, 5.702053, 9.503093], [9.498104, 3.805818, 9.502738], [9.498459, 5.702053, 7.603678], [7.595687, 7.597049, 0.005775], [7.596927, 9.499466, 1.907913], [9.498104, 7.598288, 1.907913], [9.468366, 9.469728, 0.005775], [7.599423, 7.600785, 3.806593], [7.599045, 9.499821, 5.705325], [9.498459, 7.600407, 5.705325], [9.498104, 9.499466, 3.80909], [7.599423, 7.600785, 7.604057], [7.596927, 9.499466, 9.502738], [9.498104, 7.598288, 9.502738], [9.498104, 9.499466, 7.60156]]}, "relaxed_by_dft_angstrom": {"symbols": ["Ag", "Rh", "Rh", "Rh", "Rh", "Rh", "Rh", "Rh", "Rh", "Rh", "Rh", "Rh", "Rh", "Rh", "Rh", "Rh", "Rh", "Rh", "Rh", "Rh", "Rh", "Rh", "Rh", "Rh", "Rh", "Rh", "Rh", "Rh", "Rh", "Rh", "Rh", "Rh", "Rh", "Rh", "Rh", "Rh", "Rh", "Rh", "Rh", "Rh", "Rh", "Rh", "Rh", "Rh", "Rh", "Rh", "Rh", "Rh", "Rh", "Rh", "Rh", "Rh", "Rh", "Rh", "Rh", "Rh", "Rh", "Rh", "Rh", "Rh", "Rh", "Rh", "Rh", "Rh", "Rh", "Rh", "Rh", "Rh", "Rh", "Rh", "Rh", "Rh", "Rh", "Rh", "Rh", "Rh", "Rh", "Rh", "Rh", "Rh", "Rh", "Rh", "Rh", "Rh", "Rh", "Rh", "Rh", "Rh", "Rh", "Rh", "Rh", "Rh", "Rh", "Rh", "Rh", "Rh", "Rh", "Rh", "Rh", "Rh", "Rh", "Rh", "Rh", "Rh", "Rh", "Rh", "Rh", "Rh"], "cell": [[11.3991, 0.0, 0.0], [0.0, 11.3991, 0.0], [0.0, 0.0, 11.3991]], "positions": [[0.001142, 0.002503, 0.005775], [0.001142, 1.931073, 1.934345], [1.929712, 0.002503, 1.934345], [1.929712, 1.931073, 0.005775], [0.001142, 0.002503, 3.794864], [0.001142, 1.901777, 5.705325], [1.900416, 0.002503, 5.705325], [1.903498, 1.904859, 3.809486], [0.001142, 0.002503, 7.615786], [0.001142, 1.931073, 9.476305], [1.929712, 0.002503, 9.476305], [1.903498, 1.904859, 7.601164], [0.001142, 3.791593, 0.005775], [0.001142, 5.702053, 1.905049], [1.903498, 3.806214, 1.908131], [1.900416, 5.702053, 0.005775], [0.001142, 3.805802, 3.809074], [0.001142, 5.702053, 5.705325], [1.902812, 3.804166, 5.705325], [1.902812, 5.702053, 3.807438], [0.001142, 3.805802, 7.601576], [0.001142, 5.702053, 9.505601], [1.903498, 3.806214, 9.502519], [1.902812, 5.702053, 7.603212], [0.001142, 7.612514, 0.005775], [0.001142, 9.473033, 1.934345], [1.903498, 7.597892, 1.908131], [1.929712, 9.473033, 0.005775], [0.001142, 7.598304, 3.809074], [0.001142, 9.502329, 5.705325], [1.902812, 7.59994, 5.705325], [1.903498, 9.499247, 3.809486], [0.001142, 7.598304, 7.601576], [0.001142, 9.473033, 9.476305], [1.903498, 7.597892, 9.502519], [1.903498, 9.499247, 7.601164], [3.790231, 0.002503, 0.005775], [3.804853, 1.904859, 1.908131], [5.700692, 0.002503, 1.905049], [5.700692, 1.901777, 0.005775], [3.804441, 0.002503, 3.809074], [3.802805, 1.904173, 5.705325], [5.700692, 0.002503, 5.705325], [5.700692, 1.904173, 3.807438], [3.804441, 0.002503, 7.601576], [3.804853, 1.904859, 9.502519], [5.700692, 0.002503, 9.505601], [5.700692, 1.904173, 7.603212], [3.804441, 3.805802, 0.005775], [3.802805, 5.702053, 1.907445], [5.700692, 3.804166, 1.907445], [5.700692, 5.702053, 0.005775], [3.801348, 3.802709, 3.805981], [3.802194, 5.702053, 5.705325], [5.700692, 3.803555, 5.705325], [5.700692, 5.702053, 3.806827], [3.801348, 3.802709, 7.604669], [3.802805, 5.702053, 9.503205], [5.700692, 3.804166, 9.503205], [5.700692, 5.702053, 7.603823], [3.804441, 7.598304, 0.005775], [3.804853, 9.499247, 1.908131], [5.700692, 7.59994, 1.907445], [5.700692, 9.502329, 0.005775], [3.801348, 7.601397, 3.805981], [3.802805, 9.499933, 5.705325], [5.700692, 7.600551, 5.705325], [5.700692, 9.499933, 3.807438], [3.801348, 7.601397, 7.604669], [3.804853, 9.499247, 9.502519], [5.700692, 7.59994, 9.503205], [5.700692, 9.499933, 7.603212], [7.611152, 0.002503, 0.005775], [7.596531, 1.904859, 1.908131], [9.471672, 0.002503, 1.934345], [9.471672, 1.931073, 0.005775], [7.596943, 0.002503, 3.809074], [7.598578, 1.904173, 5.705325], [9.500968, 0.002503, 5.705325], [9.497886, 1.904859, 3.809486], [7.596943, 0.002503, 7.601576], [7.596531, 1.904859, 9.502519], [9.471672, 0.002503, 9.476305], [9.497886, 1.904859, 7.601164], [7.596943, 3.805802, 0.005775], [7.598578, 5.702053, 1.907445], [9.497886, 3.806214, 1.908131], [9.500968, 5.702053, 0.005775], [7.600036, 3.802709, 3.805981], [7.59919, 5.702053, 5.705325], [9.498571, 3.804166, 5.705325], [9.498571, 5.702053, 3.807438], [7.600036, 3.802709, 7.604669], [7.598578, 5.702053, 9.503205], [9.497886, 3.806214, 9.502519], [9.498571, 5.702053, 7.603212], [7.596943, 7.598304, 0.005775], [7.596531, 9.499247, 1.908131], [9.497886, 7.597892, 1.908131], [9.471672, 9.473033, 0.005775], [7.600036, 7.601397, 3.805981], [7.598578, 9.499933, 5.705325], [9.498571, 7.59994, 5.705325], [9.497886, 9.499247, 3.809486], [7.600036, 7.601397, 7.604669], [7.596531, 9.499247, 9.502519], [9.497886, 7.597892, 9.502519], [9.497886, 9.499247, 7.601164]]}}, {"cell": "clean Σ5(210) tilt boundary", "k_mesh": [4, 4, 2], "energy_eV": -564531.9694971903, "stress_GPa": [[2.7026, -0.0021, 0.0071], [-0.0021, 3.1722, 0.1587], [0.0071, 0.1587, -0.5658]], "total_site_moment_bohr_magnetons": 0.0, "start_made_by": "relaxation in the learned potential PET-OMat", "start_angstrom": {"symbols": ["Rh", "Rh", "Rh", "Rh", "Rh", "Rh", "Rh", "Rh", "Rh", "Rh", "Rh", "Rh", "Rh", "Rh", "Rh", "Rh", "Rh", "Rh", "Rh", "Rh", "Rh", "Rh", "Rh", "Rh", "Rh", "Rh", "Rh", "Rh", "Rh", "Rh", "Rh", "Rh", "Rh", "Rh", "Rh", "Rh", "Rh", "Rh", "Rh", "Rh", "Rh", "Rh", "Rh", "Rh", "Rh", "Rh", "Rh", "Rh", "Rh", "Rh", "Rh", "Rh", "Rh", "Rh", "Rh", "Rh", "Rh", "Rh", "Rh", "Rh", "Rh", "Rh", "Rh", "Rh", "Rh", "Rh", "Rh", "Rh", "Rh", "Rh", "Rh", "Rh", "Rh", "Rh", "Rh", "Rh", "Rh", "Rh", "Rh", "Rh", "Rh", "Rh", "Rh", "Rh", "Rh", "Rh", "Rh", "Rh"], "cell": [[7.5994, 0.0, 0.0], [0.0, 8.496387, -0.0], [1.89985, 0.849639, 19.427952]], "positions": [[7.596911, 0.836506, 15.005157], [1.896369, 2.531126, 16.192965], [7.596736, 4.255372, 16.850908], [7.596202, 1.684321, 17.705224], [1.896916, 3.423591, 18.623136], [9.496201, 0.852896, 19.439225], [1.896686, 1.680757, 0.827361], [3.796801, 3.420027, 1.745274], [3.796267, 0.848975, 2.59959], [1.897233, 2.573221, 3.257532], [1.896242, 8.516035, 4.44534], [1.897138, 2.530826, 13.818688], [3.796963, 4.25387, 13.189652], [7.596602, 1.695828, 12.287103], [1.897002, 3.428411, 11.379844], [1.896753, 0.853775, 10.612865], [7.596351, 2.552174, 9.725249], [1.896849, 4.250572, 8.837632], [1.896601, 1.675936, 8.070653], [3.7964, 3.408519, 7.163394], [7.59604, 0.850477, 6.260846], [1.896464, 2.573521, 5.631809], [1.897361, 5.0847, 15.005157], [3.796219, 6.77932, 16.192965], [1.897186, 8.503566, 16.850908], [1.896652, 5.932514, 17.705224], [3.796766, 7.671784, 18.623136], [3.796651, 5.10109, 19.439225], [3.796536, 5.928951, 0.827361], [5.696651, 7.668221, 1.745274], [5.696117, 5.097169, 2.59959], [3.797083, 6.821415, 3.257532], [3.796092, 4.267841, 4.44534], [3.796988, 6.77902, 13.818688], [5.696813, 8.502064, 13.189652], [1.897052, 5.944022, 12.287103], [3.796852, 7.676605, 11.379844], [3.796603, 5.101969, 10.612865], [1.896801, 6.800368, 9.725249], [3.796699, 8.498766, 8.837632], [3.796451, 5.92413, 8.070653], [5.69625, 7.656713, 7.163394], [1.89649, 5.098671, 6.260846], [3.796314, 6.821715, 5.631809], [3.797211, 0.836506, 15.005157], [5.696069, 2.531126, 16.192965], [3.797036, 4.255372, 16.850908], [3.796502, 1.684321, 17.705224], [5.696616, 3.423591, 18.623136], [5.696501, 0.852896, 19.439225], [5.696386, 1.680757, 0.827361], [7.596501, 3.420027, 1.745274], [7.595967, 0.848975, 2.59959], [5.696933, 2.573221, 3.257532], [5.695942, 8.516035, 4.44534], [5.696838, 2.530826, 13.818688], [7.596663, 4.25387, 13.189652], [3.796902, 1.695828, 12.287103], [5.696702, 3.428411, 11.379844], [5.696453, 0.853775, 10.612865], [3.796651, 2.552174, 9.725249], [5.696549, 4.250572, 8.837632], [5.696301, 1.675936, 8.070653], [7.5961, 3.408519, 7.163394], [3.79634, 0.850477, 6.260846], [5.696164, 2.573521, 5.631809], [5.697061, 5.0847, 15.005157], [7.595919, 6.77932, 16.192965], [5.696886, 8.503566, 16.850908], [5.696352, 5.932514, 17.705224], [7.596466, 7.671784, 18.623136], [7.596351, 5.10109, 19.439225], [7.596236, 5.928951, 0.827361], [1.896951, 7.668221, 1.745274], [1.896417, 5.097169, 2.59959], [7.596783, 6.821415, 3.257532], [7.595792, 4.267841, 4.44534], [7.596688, 6.77902, 13.818688], [1.897113, 8.502064, 13.189652], [5.696752, 5.944022, 12.287103], [7.596552, 7.676605, 11.379844], [7.596303, 5.101969, 10.612865], [5.696501, 6.800368, 9.725249], [7.596399, 8.498766, 8.837632], [7.596151, 5.92413, 8.070653], [1.89655, 7.656713, 7.163394], [5.69619, 5.098671, 6.260846], [7.596014, 6.821715, 5.631809]]}, "relaxed_by_dft_angstrom": {"symbols": ["Rh", "Rh", "Rh", "Rh", "Rh", "Rh", "Rh", "Rh", "Rh", "Rh", "Rh", "Rh", "Rh", "Rh", "Rh", "Rh", "Rh", "Rh", "Rh", "Rh", "Rh", "Rh", "Rh", "Rh", "Rh", "Rh", "Rh", "Rh", "Rh", "Rh", "Rh", "Rh", "Rh", "Rh", "Rh", "Rh", "Rh", "Rh", "Rh", "Rh", "Rh", "Rh", "Rh", "Rh", "Rh", "Rh", "Rh", "Rh", "Rh", "Rh", "Rh", "Rh", "Rh", "Rh", "Rh", "Rh", "Rh", "Rh", "Rh", "Rh", "Rh", "Rh", "Rh", "Rh", "Rh", "Rh", "Rh", "Rh", "Rh", "Rh", "Rh", "Rh", "Rh", "Rh", "Rh", "Rh", "Rh", "Rh", "Rh", "Rh", "Rh", "Rh", "Rh", "Rh", "Rh", "Rh", "Rh", "Rh"], "cell": [[7.5994, 0.0, 0.0], [0.0, 8.496387, 0.0], [1.89985, 0.849639, 19.427952]], "positions": [[7.595962, 0.841296, 15.005958], [1.896758, 2.525566, 16.189626], [7.596158, 4.248913, 16.848943], [7.596286, 1.689015, 17.716174], [1.896842, 3.413995, 18.619415], [9.496201, 0.852897, 19.439225], [1.896761, 1.690352, 0.831082], [3.796716, 3.415333, 1.734323], [3.796845, 0.855435, 2.601555], [1.896845, 2.578782, 3.260871], [1.89719, 8.511245, 4.444539], [1.896626, 2.529513, 13.820144], [3.796508, 4.249525, 13.188499], [7.596105, 1.703137, 12.272318], [1.896562, 3.425291, 11.381947], [1.896592, 0.853884, 10.609467], [7.596351, 2.552174, 9.725249], [1.89701, 4.250464, 8.84103], [1.89704, 1.679057, 8.068551], [3.796898, 3.40121, 7.178179], [7.596494, 0.854823, 6.261998], [1.896976, 2.574835, 5.630353], [1.896412, 5.08949, 15.005958], [3.796608, 6.773759, 16.189626], [1.896608, 8.497106, 16.848943], [1.896736, 5.937208, 17.716174], [3.796692, 7.662189, 18.619415], [3.796651, 5.10109, 19.439225], [3.796611, 5.938546, 0.831082], [5.696566, 7.663527, 1.734323], [5.696695, 5.103628, 2.601555], [3.796695, 6.826975, 3.260871], [3.79704, 4.263051, 4.444539], [3.796476, 6.777706, 13.820144], [5.696358, 8.497718, 13.188499], [1.896555, 5.951331, 12.272318], [3.796412, 7.673484, 11.381947], [3.796442, 5.102077, 10.609467], [1.896801, 6.800367, 9.725249], [3.79686, 8.498657, 8.84103], [3.79689, 5.92725, 8.068551], [5.696748, 7.649404, 7.178179], [1.896944, 5.103017, 6.261998], [3.796826, 6.823028, 5.630353], [3.796262, 0.841296, 15.005958], [5.696458, 2.525566, 16.189626], [3.796458, 4.248913, 16.848943], [3.796586, 1.689015, 17.716174], [5.696542, 3.413995, 18.619415], [5.696501, 0.852897, 19.439225], [5.696461, 1.690352, 0.831082], [7.596416, 3.415333, 1.734323], [7.596545, 0.855435, 2.601555], [5.696545, 2.578782, 3.260871], [5.69689, 8.511245, 4.444539], [5.696326, 2.529513, 13.820144], [7.596208, 4.249525, 13.188499], [3.796405, 1.703137, 12.272318], [5.696262, 3.425291, 11.381947], [5.696292, 0.853884, 10.609467], [3.796651, 2.552174, 9.725249], [5.69671, 4.250464, 8.84103], [5.69674, 1.679057, 8.068551], [7.596598, 3.40121, 7.178179], [3.796794, 0.854823, 6.261998], [5.696676, 2.574835, 5.630353], [5.696112, 5.08949, 15.005958], [7.596308, 6.773759, 16.189626], [5.696308, 8.497106, 16.848943], [5.696436, 5.937208, 17.716174], [7.596392, 7.662189, 18.619415], [7.596351, 5.10109, 19.439225], [7.596311, 5.938546, 0.831082], [1.896866, 7.663527, 1.734323], [1.896995, 5.103628, 2.601555], [7.596395, 6.826975, 3.260871], [7.59674, 4.263051, 4.444539], [7.596176, 6.777706, 13.820144], [1.896658, 8.497718, 13.188499], [5.696255, 5.951331, 12.272318], [7.596112, 7.673484, 11.381947], [7.596142, 5.102077, 10.609467], [5.696501, 6.800367, 9.725249], [7.59656, 8.498657, 8.84103], [7.59659, 5.92725, 8.068551], [1.897048, 7.649404, 7.178179], [5.696644, 5.103017, 6.261998], [7.596526, 6.823028, 5.630353]]}}, {"cell": "Σ5(210) tilt boundary with one Ag", "site": "in place of one Rh, 0.0 Å from site 2, 12 neighbours at 2.82–2.88 Å and the next at 3.80", "energy_from_the_grain_eV": -0.821, "k_mesh": [4, 4, 2], "energy_eV": -565720.3499539234, "stress_GPa": [[1.9745, -0.0013, 0.0084], [-0.0013, 2.4317, 0.1129], [0.0084, 0.1129, -1.3943]], "total_site_moment_bohr_magnetons": 0.0, "start_made_by": "relaxation in the learned potential PET-OMat", "start_angstrom": {"symbols": ["Rh", "Rh", "Rh", "Rh", "Rh", "Rh", "Rh", "Rh", "Rh", "Rh", "Rh", "Rh", "Rh", "Rh", "Rh", "Rh", "Rh", "Rh", "Rh", "Rh", "Rh", "Rh", "Ag", "Rh", "Rh", "Rh", "Rh", "Rh", "Rh", "Rh", "Rh", "Rh", "Rh", "Rh", "Rh", "Rh", "Rh", "Rh", "Rh", "Rh", "Rh", "Rh", "Rh", "Rh", "Rh", "Rh", "Rh", "Rh", "Rh", "Rh", "Rh", "Rh", "Rh", "Rh", "Rh", "Rh", "Rh", "Rh", "Rh", "Rh", "Rh", "Rh", "Rh", "Rh", "Rh", "Rh", "Rh", "Rh", "Rh", "Rh", "Rh", "Rh", "Rh", "Rh", "Rh", "Rh", "Rh", "Rh", "Rh", "Rh", "Rh", "Rh", "Rh", "Rh", "Rh", "Rh", "Rh", "Rh"], "cell": [[7.5994, 0.0, 0.0], [0.0, 8.496387, 0.0], [1.89985, 0.849639, 19.427952]], "positions": [[7.585838, 0.850067, 15.011265], [1.898137, 2.494502, 16.198327], [7.576924, 4.240101, 16.9164], [7.59505, 1.685566, 17.725121], [1.898394, 3.42365, 18.616862], [9.498103, 0.859424, 19.451349], [1.899178, 1.697653, 0.838603], [3.798356, 3.423482, 1.752472], [3.798474, 0.8637, 2.619021], [1.896126, 2.583438, 3.267942], [1.896774, 8.516358, 4.452426], [1.894799, 2.493953, 13.819384], [3.819036, 4.234747, 13.130943], [7.591384, 1.693513, 12.275033], [1.895132, 3.431462, 11.397333], [1.895227, 0.856197, 10.609841], [7.593767, 2.554354, 9.72894], [1.895647, 4.250327, 8.845204], [1.89544, 1.681243, 8.069577], [3.794878, 3.402696, 7.181222], [7.594423, 0.857727, 6.265231], [1.895263, 2.577148, 5.635183], [1.89715, 5.086533, 15.011734], [3.832631, 6.793279, 16.194448], [1.898445, 8.482134, 16.865232], [1.898355, 5.968492, 17.745207], [3.798633, 7.666381, 18.638472], [3.795788, 5.10959, 19.462455], [3.798146, 5.944767, 0.847132], [5.69811, 7.673143, 1.7484], [5.69842, 5.110794, 2.619959], [3.798564, 6.834613, 3.269362], [3.796209, 4.2657, 4.454702], [3.828923, 6.7884, 13.823116], [5.695455, 8.502816, 13.172204], [1.895486, 5.977726, 12.254631], [3.794469, 7.673816, 11.374494], [3.791546, 5.105689, 10.599437], [1.895243, 6.807377, 9.71524], [3.795978, 8.503017, 8.839467], [3.795179, 5.929206, 8.065343], [5.696133, 7.651361, 7.178504], [1.895974, 5.105417, 6.2662], [3.79455, 6.826501, 5.633513], [3.804968, 0.848933, 15.010921], [5.697945, 2.53065, 16.195933], [3.818343, 4.240068, 16.916896], [3.801454, 1.685751, 17.725092], [5.698368, 3.413695, 18.640633], [5.698206, 0.858734, 19.463903], [5.697145, 1.697641, 0.838282], [7.598277, 3.419086, 1.743098], [7.598253, 0.863358, 2.613963], [5.700704, 2.583472, 3.267458], [5.696673, 8.516127, 4.450762], [5.694824, 2.526799, 13.824139], [7.570616, 4.234995, 13.13236], [3.798974, 1.693213, 12.27532], [5.694825, 3.420393, 11.372471], [5.694814, 0.85367, 10.597879], [3.795853, 2.554168, 9.729054], [5.695134, 4.253287, 8.838093], [5.695165, 1.681534, 8.065744], [7.5966, 3.402689, 7.181632], [3.7965, 0.858214, 6.26553], [5.695329, 2.579362, 5.634023], [5.694743, 5.087923, 15.010982], [7.563427, 6.793611, 16.193966], [5.697978, 8.507029, 16.878809], [5.69832, 5.941052, 17.74161], [7.597933, 7.6663, 18.638064], [7.600904, 5.109727, 19.462162], [7.597777, 5.949046, 0.852638], [1.898801, 7.672883, 1.748349], [1.898542, 5.110881, 2.619948], [7.597927, 6.837257, 3.267917], [7.596825, 4.264868, 4.454113], [7.56055, 6.787997, 13.82319], [1.895131, 8.477375, 13.187829], [5.695071, 5.951393, 12.255431], [7.595158, 7.673749, 11.374673], [7.597998, 5.105579, 10.59989], [5.694749, 6.802394, 9.720578], [7.594624, 8.502988, 8.839674], [7.595136, 5.928867, 8.066471], [1.895661, 7.651427, 7.181778], [5.695498, 5.106599, 6.265728], [7.595939, 6.824603, 5.633082]]}, "relaxed_by_dft_angstrom": {"symbols": ["Rh", "Rh", "Rh", "Rh", "Rh", "Rh", "Rh", "Rh", "Rh", "Rh", "Rh", "Rh", "Rh", "Rh", "Rh", "Rh", "Rh", "Rh", "Rh", "Rh", "Rh", "Rh", "Ag", "Rh", "Rh", "Rh", "Rh", "Rh", "Rh", "Rh", "Rh", "Rh", "Rh", "Rh", "Rh", "Rh", "Rh", "Rh", "Rh", "Rh", "Rh", "Rh", "Rh", "Rh", "Rh", "Rh", "Rh", "Rh", "Rh", "Rh", "Rh", "Rh", "Rh", "Rh", "Rh", "Rh", "Rh", "Rh", "Rh", "Rh", "Rh", "Rh", "Rh", "Rh", "Rh", "Rh", "Rh", "Rh", "Rh", "Rh", "Rh", "Rh", "Rh", "Rh", "Rh", "Rh", "Rh", "Rh", "Rh", "Rh", "Rh", "Rh", "Rh", "Rh", "Rh", "Rh", "Rh", "Rh"], "cell": [[7.5994, 0.0, 0.0], [0.0, 8.496387, 0.0], [1.89985, 0.849639, 19.427952]], "positions": [[7.589323, 0.854089, 15.01019], [1.897758, 2.499477, 16.199381], [7.571965, 4.24305, 16.92116], [7.594152, 1.686062, 17.723203], [1.897697, 3.426099, 18.619453], [9.4969, 0.858771, 19.451834], [1.897811, 1.695665, 0.838145], [3.797937, 3.423946, 1.753387], [3.797723, 0.862467, 2.619436], [1.896163, 2.582331, 3.267912], [1.895827, 8.517568, 4.450825], [1.896061, 2.494149, 13.819362], [3.823886, 4.237164, 13.128436], [7.591574, 1.692695, 12.276839], [1.89595, 3.432485, 11.394853], [1.895736, 0.854739, 10.610257], [7.595439, 2.553328, 9.729647], [1.896358, 4.250513, 8.843314], [1.896364, 1.680079, 8.069245], [3.794249, 3.403268, 7.180346], [7.595083, 0.857679, 6.262808], [1.895607, 2.57742, 5.635012], [1.896732, 5.080089, 15.009603], [3.831812, 6.794826, 16.195291], [1.897438, 8.482929, 16.859855], [1.897556, 5.965371, 17.733797], [3.796991, 7.668244, 18.639369], [3.793792, 5.1096, 19.463392], [3.79763, 5.943112, 0.846625], [5.697168, 7.673184, 1.750255], [5.697098, 5.110073, 2.621715], [3.797316, 6.833432, 3.270685], [3.795631, 4.265951, 4.455002], [3.831692, 6.793321, 13.826641], [5.695832, 8.504191, 13.173501], [1.895926, 5.972222, 12.268934], [3.795294, 7.673445, 11.373354], [3.791831, 5.105514, 10.599958], [1.896125, 6.80503, 9.715315], [3.796211, 8.502627, 8.837268], [3.796866, 5.929127, 8.06522], [5.696429, 7.652583, 7.176958], [1.896815, 5.10482, 6.2634], [3.79531, 6.827717, 5.634222], [3.803338, 0.853568, 15.009635], [5.697269, 2.530042, 16.19713], [3.822003, 4.243112, 16.921032], [3.800304, 1.685897, 17.72344], [5.697211, 3.416001, 18.642313], [5.697445, 0.856802, 19.462721], [5.696909, 1.695602, 0.837531], [7.596761, 3.418979, 1.745499], [7.597171, 0.861117, 2.615545], [5.699421, 2.580476, 3.268532], [5.697867, 8.516342, 4.452549], [5.695291, 2.527702, 13.824329], [7.567757, 4.237109, 13.128659], [3.799703, 1.692508, 12.276885], [5.695474, 3.420035, 11.370165], [5.695664, 0.851821, 10.597282], [3.796004, 2.553027, 9.729739], [5.695485, 4.254291, 8.834948], [5.69582, 1.680574, 8.065305], [7.597459, 3.403776, 7.180637], [3.796832, 0.858293, 6.261966], [5.696093, 2.580712, 5.634704], [5.696222, 5.081865, 15.010406], [7.562974, 6.79533, 16.195284], [5.696995, 8.507836, 16.874925], [5.697231, 5.942239, 17.742345], [7.597521, 7.668283, 18.639459], [7.600838, 5.109924, 19.463639], [7.59695, 5.946673, 0.852479], [1.898049, 7.673294, 1.749633], [1.897994, 5.110121, 2.619002], [7.597989, 6.835432, 3.269336], [7.597641, 4.266254, 4.454661], [7.559249, 6.792973, 13.826781], [1.89599, 8.475923, 13.189603], [5.695494, 5.95005, 12.258926], [7.595958, 7.673696, 11.373588], [7.599124, 5.105699, 10.599793], [5.695598, 6.79985, 9.721777], [7.595598, 8.50267, 8.83781], [7.594901, 5.928115, 8.066849], [1.895589, 7.652298, 7.179645], [5.695266, 5.105735, 6.260991], [7.595887, 6.824947, 5.634115]]}}, {"cell": "Σ5(210) tilt boundary with one Ag", "site": "in place of one Rh, 0.2 Å from site 3, 11 neighbours at 2.68–2.93 Å and the next at 3.46", "energy_from_the_grain_eV": -0.501, "k_mesh": [4, 4, 2], "energy_eV": -565720.0350773142, "stress_GPa": [[2.0023, -0.0016, 0.0047], [-0.0016, 2.2598, -0.1408], [0.0047, -0.1408, -0.9402]], "total_site_moment_bohr_magnetons": 0.0, "start_made_by": "relaxation in the learned potential PET-OMat", "start_angstrom": {"symbols": ["Rh", "Rh", "Rh", "Rh", "Rh", "Rh", "Rh", "Rh", "Rh", "Rh", "Rh", "Rh", "Rh", "Rh", "Rh", "Rh", "Rh", "Rh", "Rh", "Rh", "Rh", "Rh", "Rh", "Rh", "Rh", "Rh", "Rh", "Rh", "Rh", "Rh", "Rh", "Rh", "Rh", "Rh", "Rh", "Rh", "Rh", "Rh", "Rh", "Rh", "Rh", "Rh", "Rh", "Rh", "Rh", "Rh", "Rh", "Rh", "Rh", "Rh", "Rh", "Rh", "Rh", "Rh", "Rh", "Rh", "Ag", "Rh", "Rh", "Rh", "Rh", "Rh", "Rh", "Rh", "Rh", "Rh", "Rh", "Rh", "Rh", "Rh", "Rh", "Rh", "Rh", "Rh", "Rh", "Rh", "Rh", "Rh", "Rh", "Rh", "Rh", "Rh", "Rh", "Rh", "Rh", "Rh", "Rh", "Rh"], "cell": [[7.5994, 0.0, 0.0], [0.0, 8.496387, 0.0], [1.89985, 0.849639, 19.427952]], "positions": [[7.595569, 0.854359, 14.98929], [1.891875, 2.638193, 16.173005], [7.59591, 4.316103, 16.866335], [7.596475, 1.76931, 17.716317], [1.895065, 3.481851, 18.633817], [9.495786, 0.925916, 19.436759], [1.896983, 1.760399, 0.838672], [3.797841, 3.482507, 1.747048], [3.797208, 0.918867, 2.607586], [1.896721, 2.649955, 3.26175], [1.896314, 8.520477, 4.436459], [1.967356, 2.399477, 13.819083], [3.796749, 4.196774, 13.198781], [7.596574, 1.621404, 12.27396], [1.897065, 3.357822, 11.388858], [1.894491, 0.783344, 10.601133], [7.596, 2.497129, 9.736306], [1.896841, 4.194078, 8.845411], [1.90065, 1.627987, 8.074834], [3.797001, 3.353926, 7.173602], [7.596346, 0.811082, 6.263799], [1.895261, 2.517327, 5.628426], [1.975858, 5.190651, 15.086865], [3.796554, 6.860037, 16.205486], [1.896262, 8.576907, 16.849479], [1.89476, 6.011141, 17.741333], [3.796858, 7.740055, 18.631747], [3.797101, 5.173205, 19.458869], [3.796136, 6.01106, 0.845422], [5.697546, 7.729198, 1.735484], [5.697298, 5.167605, 2.6126], [3.797623, 6.906503, 3.262381], [3.796412, 4.269752, 4.435969], [3.79674, 6.711628, 13.806731], [5.682764, 8.431665, 13.171553], [1.887266, 5.907528, 12.265698], [3.796149, 7.600708, 11.375613], [3.796485, 5.037764, 10.617909], [1.894389, 6.738299, 9.716964], [3.796658, 8.44063, 8.836099], [3.796502, 5.870636, 8.072712], [5.694446, 7.601682, 7.173687], [1.898181, 5.057278, 6.261831], [3.796471, 6.762361, 5.62669], [3.795937, 0.802875, 14.992211], [5.69998, 2.637703, 16.172746], [3.796392, 4.313617, 16.898888], [3.796481, 1.764009, 17.714741], [5.698743, 3.481868, 18.633567], [5.697371, 0.926087, 19.436806], [5.696728, 1.758849, 0.841289], [7.59619, 3.482767, 1.746939], [7.597008, 0.918274, 2.607631], [5.696929, 2.65048, 3.26257], [5.696856, 8.51932, 4.435526], [5.626746, 2.399056, 13.818907], [7.595727, 4.163523, 13.42311], [3.796632, 1.637538, 12.230493], [5.693973, 3.357519, 11.388171], [5.698066, 0.783189, 10.601058], [3.796297, 2.499263, 9.71829], [5.696654, 4.194209, 8.845094], [5.69252, 1.62798, 8.074962], [7.596676, 3.350648, 7.182555], [3.796433, 0.810249, 6.26176], [5.698, 2.516826, 5.628696], [5.614968, 5.190137, 15.087119], [7.596451, 6.828943, 16.196517], [5.696724, 8.576834, 16.849992], [5.699078, 6.01106, 17.741166], [7.596218, 7.738336, 18.623811], [7.596371, 5.174952, 19.452528], [7.597185, 6.010194, 0.844122], [1.896801, 7.731529, 1.740838], [1.897235, 5.168105, 2.614198], [7.595716, 6.905222, 3.263915], [7.596179, 4.269132, 4.438276], [7.596466, 6.820102, 13.834258], [1.910465, 8.432301, 13.171738], [5.705343, 5.907514, 12.265228], [7.595871, 7.598355, 11.367597], [7.595907, 5.037552, 10.604283], [5.698322, 6.738444, 9.716877], [7.596299, 8.442463, 8.82853], [7.596306, 5.872916, 8.061523], [1.899445, 7.601468, 7.174], [5.694845, 5.057212, 6.261521], [7.596331, 6.764233, 5.630554]]}, "relaxed_by_dft_angstrom": {"symbols": ["Rh", "Rh", "Rh", "Rh", "Rh", "Rh", "Rh", "Rh", "Rh", "Rh", "Rh", "Rh", "Rh", "Rh", "Rh", "Rh", "Rh", "Rh", "Rh", "Rh", "Rh", "Rh", "Rh", "Rh", "Rh", "Rh", "Rh", "Rh", "Rh", "Rh", "Rh", "Rh", "Rh", "Rh", "Rh", "Rh", "Rh", "Rh", "Rh", "Rh", "Rh", "Rh", "Rh", "Rh", "Rh", "Rh", "Rh", "Rh", "Rh", "Rh", "Rh", "Rh", "Rh", "Rh", "Rh", "Rh", "Ag", "Rh", "Rh", "Rh", "Rh", "Rh", "Rh", "Rh", "Rh", "Rh", "Rh", "Rh", "Rh", "Rh", "Rh", "Rh", "Rh", "Rh", "Rh", "Rh", "Rh", "Rh", "Rh", "Rh", "Rh", "Rh", "Rh", "Rh", "Rh", "Rh", "Rh", "Rh"], "cell": [[7.5994, 0.0, 0.0], [0.0, 8.496387, 0.0], [1.89985, 0.849639, 19.427952]], "positions": [[7.596308, 0.850157, 14.996173], [1.884499, 2.649285, 16.169287], [7.596166, 4.326905, 16.86719], [7.596257, 1.776512, 17.718024], [1.895547, 3.490219, 18.631664], [9.496115, 0.931857, 19.43627], [1.896757, 1.7666, 0.838143], [3.796746, 3.490436, 1.749157], [3.797729, 0.925276, 2.607635], [1.895758, 2.658463, 3.261573], [1.895986, 8.524637, 4.432372], [1.97087, 2.38892, 13.82078], [3.796446, 4.194467, 13.203992], [7.596037, 1.613881, 12.279987], [1.896835, 3.349853, 11.390964], [1.89416, 0.776096, 10.602584], [7.596168, 2.490537, 9.735771], [1.895055, 4.186696, 8.849112], [1.901782, 1.619605, 8.076443], [3.796581, 3.351737, 7.173431], [7.596632, 0.804804, 6.262738], [1.896622, 2.509601, 5.626945], [1.97501, 5.200458, 15.087374], [3.796502, 6.863762, 16.206643], [1.89465, 8.583455, 16.848606], [1.89593, 6.017479, 17.73992], [3.797152, 7.750553, 18.628326], [3.797372, 5.178067, 19.456363], [3.795278, 6.017158, 0.84567], [5.697639, 7.738196, 1.739173], [5.696609, 5.174758, 2.613239], [3.796208, 6.915456, 3.261894], [3.796808, 4.272831, 4.433359], [3.796265, 6.715143, 13.806162], [5.68456, 8.427253, 13.175173], [1.887069, 5.897878, 12.274313], [3.796279, 7.596874, 11.37411], [3.796209, 5.035651, 10.619926], [1.894908, 6.732114, 9.71503], [3.796802, 8.431452, 8.833408], [3.796858, 5.860358, 8.07783], [5.693779, 7.598508, 7.17007], [1.89838, 5.051383, 6.261186], [3.797008, 6.751868, 5.624396], [3.796237, 0.789414, 14.990161], [5.708937, 2.649059, 16.169391], [3.796797, 4.317442, 16.889233], [3.79676, 1.771476, 17.707027], [5.697907, 3.489948, 18.63193], [5.69673, 0.932152, 19.437123], [5.696712, 1.765828, 0.83976], [7.596468, 3.49165, 1.747279], [7.595878, 0.925244, 2.606173], [5.697898, 2.661365, 3.261953], [5.697612, 8.522508, 4.434997], [5.621897, 2.389232, 13.820946], [7.596254, 4.161062, 13.411652], [3.796394, 1.627717, 12.235379], [5.695772, 3.350009, 11.390611], [5.69854, 0.776048, 10.602832], [3.79645, 2.494037, 9.715718], [5.698136, 4.186632, 8.848815], [5.691505, 1.620148, 8.076584], [7.596496, 3.345855, 7.181936], [3.796299, 0.802681, 6.256991], [5.696742, 2.507598, 5.626609], [5.617705, 5.200364, 15.086649], [7.596565, 6.843081, 16.201576], [5.698503, 8.583081, 16.848864], [5.69731, 6.01721, 17.739151], [7.596094, 7.747954, 18.626945], [7.595784, 5.182014, 19.45369], [7.597708, 6.015544, 0.843114], [1.895974, 7.740318, 1.741231], [1.897143, 5.174465, 2.613486], [7.597155, 6.914914, 3.263469], [7.596816, 4.274262, 4.434652], [7.595674, 6.810401, 13.83572], [1.908122, 8.427082, 13.175009], [5.705464, 5.897859, 12.274367], [7.596007, 7.589619, 11.368339], [7.596193, 5.029094, 10.611119], [5.698002, 6.731866, 9.715433], [7.596145, 8.434073, 8.829086], [7.59615, 5.865925, 8.060221], [1.899285, 7.59821, 7.169884], [5.694946, 5.05049, 6.260992], [7.595909, 6.755304, 5.628449]]}}, {"cell": "Σ5(210) tilt boundary with one Ag", "site": "in place of one Rh, 0.3 Å from site 3, 11 neighbours at 2.68–2.97 Å and the next at 3.44", "energy_from_the_grain_eV": -0.439, "k_mesh": [4, 4, 2], "energy_eV": -565719.9736042827, "stress_GPa": [[2.0279, -0.0029, 0.0033], [-0.0029, 2.2303, 0.3792], [0.0033, 0.3792, -0.9494]], "total_site_moment_bohr_magnetons": 0.0, "start_made_by": "relaxation in the learned potential PET-OMat", "start_angstrom": {"symbols": ["Rh", "Rh", "Rh", "Rh", "Rh", "Rh", "Rh", "Rh", "Rh", "Rh", "Rh", "Rh", "Rh", "Rh", "Rh", "Rh", "Rh", "Rh", "Rh", "Rh", "Rh", "Rh", "Rh", "Rh", "Rh", "Rh", "Rh", "Rh", "Rh", "Rh", "Rh", "Rh", "Rh", "Rh", "Rh", "Rh", "Rh", "Rh", "Rh", "Rh", "Rh", "Rh", "Rh", "Rh", "Rh", "Rh", "Rh", "Rh", "Rh", "Rh", "Rh", "Rh", "Ag", "Rh", "Rh", "Rh", "Rh", "Rh", "Rh", "Rh", "Rh", "Rh", "Rh", "Rh", "Rh", "Rh", "Rh", "Rh", "Rh", "Rh", "Rh", "Rh", "Rh", "Rh", "Rh", "Rh", "Rh", "Rh", "Rh", "Rh", "Rh", "Rh", "Rh", "Rh", "Rh", "Rh", "Rh", "Rh"], "cell": [[7.5994, 0.0, 0.0], [0.0, 8.496387, 0.0], [1.89985, 0.849639, 19.427952]], "positions": [[7.593788, 0.854609, 14.992661], [1.896904, 2.616962, 16.187841], [7.590898, 4.320373, 16.857235], [7.599165, 1.765993, 17.720762], [1.897432, 3.49242, 18.635077], [9.496995, 0.933877, 19.426169], [1.896955, 1.777328, 0.836762], [3.797841, 3.506638, 1.693587], [3.797273, 0.930611, 2.603912], [1.966916, 2.732381, 3.259798], [1.973295, 8.421533, 4.528929], [1.896765, 2.465495, 13.820706], [3.795996, 4.19883, 13.196999], [7.596413, 1.648844, 12.277568], [1.896055, 3.364811, 11.391072], [1.895476, 0.791488, 10.620057], [7.595643, 2.492743, 9.732339], [1.89546, 4.184881, 8.843532], [1.89472, 1.619507, 8.081978], [3.796303, 3.339017, 7.175454], [7.595829, 0.79931, 6.279086], [1.892339, 2.474482, 5.612329], [1.895308, 5.100679, 14.996657], [3.799039, 6.861269, 16.18064], [1.897043, 8.571306, 16.830917], [1.897249, 6.012192, 17.700683], [3.793546, 7.749325, 18.614203], [3.79646, 5.192139, 19.426621], [3.797233, 6.034091, 0.823151], [5.709481, 7.733474, 1.732294], [5.683201, 5.192746, 2.580947], [3.797343, 6.917823, 3.246454], [3.797013, 4.318057, 4.426029], [3.797208, 6.711272, 13.818394], [5.695893, 8.447931, 13.195541], [1.896677, 5.89399, 12.278936], [3.795465, 7.61257, 11.393605], [3.795609, 5.038322, 10.615623], [1.896744, 6.736985, 9.735445], [3.796299, 8.434501, 8.863063], [3.796011, 5.85862, 8.08095], [5.69826, 7.587786, 7.19919], [1.896036, 5.036253, 6.265217], [3.796035, 6.746069, 5.644965], [3.797486, 0.854466, 14.992611], [5.696841, 2.60509, 16.181494], [3.802423, 4.320262, 16.857076], [3.795129, 1.766129, 17.720669], [5.6972, 3.492078, 18.613605], [5.697235, 0.938158, 19.442744], [5.696515, 1.777602, 0.836007], [7.597723, 3.519139, 1.737186], [7.596802, 0.966847, 2.859318], [5.627851, 2.732368, 3.259626], [5.619897, 8.422115, 4.528637], [5.696143, 2.466555, 13.816698], [7.596446, 4.199247, 13.195016], [3.796096, 1.649571, 12.276652], [5.695283, 3.365334, 11.38917], [5.696411, 0.791712, 10.619438], [3.795798, 2.491789, 9.730057], [5.696896, 4.185047, 8.842802], [5.69792, 1.619524, 8.081763], [7.596201, 3.332696, 7.175872], [3.796174, 0.804658, 6.311981], [5.699235, 2.474825, 5.6123], [5.696241, 5.099312, 14.994291], [7.594342, 6.861318, 16.180108], [5.696671, 8.572508, 16.855578], [5.697083, 6.016085, 17.710109], [7.600872, 7.749077, 18.614252], [7.598227, 5.1921, 19.426509], [7.596935, 6.03281, 0.817349], [1.884263, 7.733762, 1.732948], [1.912852, 5.192761, 2.580865], [7.59695, 6.803122, 3.275044], [7.596265, 4.265734, 4.430528], [7.595286, 6.711568, 13.816976], [1.896831, 8.447598, 13.196676], [5.69609, 5.893718, 12.277664], [7.595546, 7.612663, 11.392213], [7.59585, 5.039676, 10.611542], [5.694896, 6.736963, 9.735579], [7.595921, 8.433133, 8.857155], [7.595838, 5.859307, 8.074471], [1.895184, 7.587735, 7.199238], [5.696113, 5.036456, 6.265024], [7.595838, 6.775265, 5.638781]]}, "relaxed_by_dft_angstrom": {"symbols": ["Rh", "Rh", "Rh", "Rh", "Rh", "Rh", "Rh", "Rh", "Rh", "Rh", "Rh", "Rh", "Rh", "Rh", "Rh", "Rh", "Rh", "Rh", "Rh", "Rh", "Rh", "Rh", "Rh", "Rh", "Rh", "Rh", "Rh", "Rh", "Rh", "Rh", "Rh", "Rh", "Rh", "Rh", "Rh", "Rh", "Rh", "Rh", "Rh", "Rh", "Rh", "Rh", "Rh", "Rh", "Rh", "Rh", "Rh", "Rh", "Rh", "Rh", "Rh", "Rh", "Ag", "Rh", "Rh", "Rh", "Rh", "Rh", "Rh", "Rh", "Rh", "Rh", "Rh", "Rh", "Rh", "Rh", "Rh", "Rh", "Rh", "Rh", "Rh", "Rh", "Rh", "Rh", "Rh", "Rh", "Rh", "Rh", "Rh", "Rh", "Rh", "Rh", "Rh", "Rh", "Rh", "Rh", "Rh", "Rh"], "cell": [[7.5994, 0.0, 0.0], [0.0, 8.496387, 0.0], [1.89985, 0.849639, 19.427952]], "positions": [[7.595411, 0.856411, 14.990468], [1.896752, 2.624489, 16.187728], [7.590291, 4.323732, 16.856984], [7.601834, 1.769591, 17.723258], [1.897122, 3.499492, 18.63738], [9.496565, 0.93853, 19.432263], [1.898832, 1.782611, 0.837197], [3.797031, 3.51705, 1.698078], [3.797172, 0.931687, 2.610478], [1.970664, 2.74008, 3.262719], [1.970689, 8.419588, 4.525028], [1.896206, 2.459586, 13.820258], [3.795015, 4.193008, 13.195163], [7.595069, 1.643355, 12.280858], [1.896337, 3.359795, 11.390111], [1.896302, 0.786049, 10.624067], [7.59619, 2.48831, 9.72936], [1.897046, 4.180021, 8.843591], [1.896066, 1.613752, 8.082569], [3.796343, 3.335377, 7.16609], [7.596014, 0.791398, 6.27506], [1.884839, 2.466301, 5.609828], [1.896086, 5.10166, 14.995105], [3.799401, 6.868029, 16.178355], [1.896628, 8.575823, 16.83049], [1.896992, 6.018685, 17.702707], [3.792511, 7.755753, 18.61353], [3.794224, 5.197429, 19.426943], [3.796647, 6.037593, 0.819192], [5.709581, 7.744034, 1.741334], [5.683793, 5.194752, 2.583615], [3.797031, 6.911237, 3.246572], [3.796871, 4.339403, 4.420132], [3.798423, 6.703742, 13.818738], [5.69553, 8.443115, 13.198556], [1.896229, 5.889046, 12.281836], [3.796193, 7.60699, 11.393227], [3.795439, 5.032966, 10.616747], [1.897271, 6.734259, 9.733782], [3.79667, 8.431581, 8.860206], [3.796656, 5.85249, 8.078332], [5.698142, 7.584802, 7.195459], [1.895802, 5.031769, 6.263442], [3.796576, 6.748122, 5.646309], [3.796871, 0.85762, 14.991324], [5.696779, 2.609043, 16.184924], [3.802828, 4.323787, 16.85701], [3.791222, 1.769973, 17.723196], [5.696745, 3.500955, 18.613895], [5.69651, 0.939884, 19.442973], [5.694939, 1.782661, 0.836868], [7.596618, 3.528347, 1.742489], [7.596734, 0.97181, 2.840391], [5.623328, 2.739659, 3.262863], [5.623099, 8.419716, 4.524597], [5.696196, 2.462498, 13.81849], [7.59727, 4.193193, 13.195299], [3.797032, 1.644802, 12.280771], [5.696021, 3.359844, 11.387747], [5.696142, 0.786277, 10.622244], [3.796211, 2.488491, 9.728765], [5.69604, 4.180083, 8.843238], [5.697057, 1.61376, 8.081936], [7.59625, 3.329505, 7.175746], [3.796698, 0.803357, 6.300342], [5.708187, 2.466525, 5.609982], [5.696529, 5.092698, 14.988173], [7.594023, 6.867113, 16.178394], [5.69663, 8.57912, 16.860866], [5.696577, 6.020073, 17.707452], [7.600856, 7.755674, 18.613665], [7.599108, 5.197521, 19.426993], [7.596752, 6.039841, 0.818697], [1.884105, 7.744102, 1.741979], [1.910102, 5.195156, 2.58385], [7.595946, 6.815243, 3.274525], [7.597078, 4.273728, 4.434708], [7.593519, 6.705187, 13.81754], [1.897065, 8.4418, 13.199841], [5.696099, 5.888244, 12.278959], [7.595868, 7.606867, 11.392213], [7.596589, 5.034194, 10.614182], [5.695428, 6.73376, 9.734053], [7.596263, 8.429064, 8.856052], [7.596107, 5.852142, 8.076444], [1.895293, 7.585251, 7.195535], [5.697511, 5.031793, 6.263123], [7.596701, 6.763561, 5.64152]]}}, {"cell": "clean Σ9(221) tilt boundary", "k_mesh": [4, 4, 2], "energy_eV": -615856.3910071611, "stress_GPa": [[0.2942, -0.0, -0.0], [-0.0, -0.4854, -0.0], [-0.0, -0.0, -0.7075]], "total_site_moment_bohr_magnetons": 0.0, "start_made_by": "relaxation in the learned potential PET-OMat", "start_angstrom": {"symbols": ["Rh", "Rh", "Rh", "Rh", "Rh", "Rh", "Rh", "Rh", "Rh", "Rh", "Rh", "Rh", "Rh", "Rh", "Rh", "Rh", "Rh", "Rh", "Rh", "Rh", "Rh", "Rh", "Rh", "Rh", "Rh", "Rh", "Rh", "Rh", "Rh", "Rh", "Rh", "Rh", "Rh", "Rh", "Rh", "Rh", "Rh", "Rh", "Rh", "Rh", "Rh", "Rh", "Rh", "Rh", "Rh", "Rh", "Rh", "Rh", "Rh", "Rh", "Rh", "Rh", "Rh", "Rh", "Rh", "Rh", "Rh", "Rh", "Rh", "Rh", "Rh", "Rh", "Rh", "Rh", "Rh", "Rh", "Rh", "Rh", "Rh", "Rh", "Rh", "Rh", "Rh", "Rh", "Rh", "Rh", "Rh", "Rh", "Rh", "Rh", "Rh", "Rh", "Rh", "Rh", "Rh", "Rh", "Rh", "Rh", "Rh", "Rh", "Rh", "Rh", "Rh", "Rh", "Rh", "Rh"], "cell": [[8.060381, -0.0, -0.0], [-0.0, 8.060381, -0.0], [0.0, 0.0, 20.782022]], "positions": [[3.3586, 7.579174, 16.051456], [4.701997, 1.852554, 16.621307], [3.3586, 4.03587, 17.299337], [4.701997, 6.291034, 17.965432], [3.3586, 0.482644, 18.555604], [4.701997, 2.700612, 19.188815], [3.3586, 4.92499, 19.835748], [4.701997, 7.198304, 20.455529], [0.671807, 1.362302, 0.320441], [2.015203, 3.58027, 0.953652], [0.671807, 5.832261, 1.543824], [2.015203, 0.027043, 2.209919], [0.671807, 2.21036, 2.887949], [2.015203, 4.54412, 3.4578], [0.671807, 6.694467, 4.010562], [2.015203, 2.664277, 5.107683], [2.015203, 5.428828, 15.498694], [3.3586, 1.398637, 14.401573], [2.015203, 3.548984, 13.848811], [3.3586, 5.882744, 13.27896], [2.015203, 8.066061, 12.600929], [3.3586, 2.260843, 11.934835], [2.015203, 4.512834, 11.344663], [3.3586, 6.730802, 10.711452], [2.015203, 0.8948, 10.064519], [3.3586, 3.168114, 9.444737], [2.015203, 5.392493, 8.797804], [3.3586, 7.61046, 8.164593], [2.015203, 1.80207, 7.574421], [3.3586, 4.057234, 6.908327], [2.015203, 6.240551, 6.230296], [3.3586, 0.51393, 5.660445], [6.045394, 7.579174, 16.051456], [7.388791, 1.852554, 16.621307], [6.045394, 4.03587, 17.299337], [7.388791, 6.291034, 17.965432], [6.045394, 0.482644, 18.555604], [7.388791, 2.700612, 19.188815], [6.045394, 4.92499, 19.835748], [7.388791, 7.198304, 20.455529], [3.3586, 1.362302, 0.320441], [4.701997, 3.58027, 0.953652], [3.3586, 5.832261, 1.543824], [4.701997, 0.027043, 2.209919], [3.3586, 2.21036, 2.887949], [4.701997, 4.54412, 3.4578], [3.3586, 6.694467, 4.010562], [4.701997, 2.664277, 5.107683], [4.701997, 5.428828, 15.498694], [6.045394, 1.398637, 14.401573], [4.701997, 3.548984, 13.848811], [6.045394, 5.882744, 13.27896], [4.701997, 8.066061, 12.600929], [6.045394, 2.260843, 11.934835], [4.701997, 4.512834, 11.344663], [6.045394, 6.730802, 10.711452], [4.701997, 0.8948, 10.064519], [6.045394, 3.168114, 9.444737], [4.701997, 5.392493, 8.797804], [6.045394, 7.61046, 8.164593], [4.701997, 1.80207, 7.574421], [6.045394, 4.057234, 6.908327], [4.701997, 6.240551, 6.230296], [6.045394, 0.51393, 5.660445], [0.671807, 7.579174, 16.051456], [2.015203, 1.852554, 16.621307], [0.671807, 4.03587, 17.299337], [2.015203, 6.291034, 17.965432], [0.671807, 0.482644, 18.555604], [2.015203, 2.700612, 19.188815], [0.671807, 4.92499, 19.835748], [2.015203, 7.198304, 20.455529], [6.045394, 1.362302, 0.320441], [7.388791, 3.58027, 0.953652], [6.045394, 5.832261, 1.543824], [7.388791, 0.027043, 2.209919], [6.045394, 2.21036, 2.887949], [7.388791, 4.54412, 3.4578], [6.045394, 6.694467, 4.010562], [7.388791, 2.664277, 5.107683], [7.388791, 5.428828, 15.498694], [0.671807, 1.398637, 14.401573], [7.388791, 3.548984, 13.848811], [0.671807, 5.882744, 13.27896], [7.388791, 8.066061, 12.600929], [0.671807, 2.260843, 11.934835], [7.388791, 4.512834, 11.344663], [0.671807, 6.730802, 10.711452], [7.388791, 0.8948, 10.064519], [0.671807, 3.168114, 9.444737], [7.388791, 5.392493, 8.797804], [0.671807, 7.61046, 8.164593], [7.388791, 1.80207, 7.574421], [0.671807, 4.057234, 6.908327], [7.388791, 6.240551, 6.230296], [0.671807, 0.51393, 5.660445]]}, "relaxed_by_dft_angstrom": {"symbols": ["Rh", "Rh", "Rh", "Rh", "Rh", "Rh", "Rh", "Rh", "Rh", "Rh", "Rh", "Rh", "Rh", "Rh", "Rh", "Rh", "Rh", "Rh", "Rh", "Rh", "Rh", "Rh", "Rh", "Rh", "Rh", "Rh", "Rh", "Rh", "Rh", "Rh", "Rh", "Rh", "Rh", "Rh", "Rh", "Rh", "Rh", "Rh", "Rh", "Rh", "Rh", "Rh", "Rh", "Rh", "Rh", "Rh", "Rh", "Rh", "Rh", "Rh", "Rh", "Rh", "Rh", "Rh", "Rh", "Rh", "Rh", "Rh", "Rh", "Rh", "Rh", "Rh", "Rh", "Rh", "Rh", "Rh", "Rh", "Rh", "Rh", "Rh", "Rh", "Rh", "Rh", "Rh", "Rh", "Rh", "Rh", "Rh", "Rh", "Rh", "Rh", "Rh", "Rh", "Rh", "Rh", "Rh", "Rh", "Rh", "Rh", "Rh", "Rh", "Rh", "Rh", "Rh", "Rh", "Rh"], "cell": [[8.060381, 0.0, 0.0], [0.0, 8.060381, 0.0], [0.0, 0.0, 20.782022]], "positions": [[3.3586, 7.581341, 16.048625], [4.701997, 1.863163, 16.630248], [3.3586, 4.046292, 17.308897], [4.701997, 6.29341, 17.966564], [3.3586, 0.483321, 18.555436], [4.701997, 2.701338, 19.191984], [3.3586, 4.923671, 19.841101], [4.701997, 7.199623, 20.450177], [0.671807, 1.361575, 0.317271], [2.015203, 3.579593, 0.95382], [0.671807, 5.829884, 1.542692], [2.015203, 0.016621, 2.200359], [0.671807, 2.199751, 2.879008], [2.015203, 4.541954, 3.460631], [0.671807, 6.699629, 4.013869], [2.015203, 2.669439, 5.104376], [2.015203, 5.423666, 15.495387], [3.3586, 1.393475, 14.40488], [2.015203, 3.551151, 13.851642], [3.3586, 5.893353, 13.270019], [2.015203, 8.076483, 12.59137], [3.3586, 2.26322, 11.933703], [2.015203, 4.513511, 11.344831], [3.3586, 6.731529, 10.708282], [2.015203, 0.893481, 10.059166], [3.3586, 3.169433, 9.45009], [2.015203, 5.391766, 8.800973], [3.3586, 7.609784, 8.164425], [2.015203, 1.799694, 7.575553], [3.3586, 4.046812, 6.917886], [2.015203, 6.229941, 6.239237], [3.3586, 0.511763, 5.657614], [6.045394, 7.581341, 16.048625], [7.388791, 1.863163, 16.630248], [6.045394, 4.046292, 17.308897], [7.388791, 6.29341, 17.966564], [6.045394, 0.483321, 18.555436], [7.388791, 2.701338, 19.191984], [6.045394, 4.923671, 19.841101], [7.388791, 7.199623, 20.450177], [3.3586, 1.361575, 0.317271], [4.701997, 3.579593, 0.95382], [3.3586, 5.829884, 1.542692], [4.701997, 0.016621, 2.200359], [3.3586, 2.199751, 2.879008], [4.701997, 4.541954, 3.460631], [3.3586, 6.699629, 4.013869], [4.701997, 2.669439, 5.104376], [4.701997, 5.423666, 15.495387], [6.045394, 1.393475, 14.40488], [4.701997, 3.551151, 13.851642], [6.045394, 5.893353, 13.270019], [4.701997, 8.076483, 12.59137], [6.045394, 2.26322, 11.933703], [4.701997, 4.513511, 11.344831], [6.045394, 6.731529, 10.708282], [4.701997, 0.893481, 10.059166], [6.045394, 3.169433, 9.45009], [4.701997, 5.391766, 8.800973], [6.045394, 7.609784, 8.164425], [4.701997, 1.799694, 7.575553], [6.045394, 4.046812, 6.917886], [4.701997, 6.229941, 6.239237], [6.045394, 0.511763, 5.657614], [0.671807, 7.581341, 16.048625], [2.015203, 1.863163, 16.630248], [0.671807, 4.046292, 17.308897], [2.015203, 6.29341, 17.966564], [0.671807, 0.483321, 18.555436], [2.015203, 2.701338, 19.191984], [0.671807, 4.923671, 19.841101], [2.015203, 7.199623, 20.450177], [6.045394, 1.361575, 0.317271], [7.388791, 3.579593, 0.95382], [6.045394, 5.829884, 1.542692], [7.388791, 0.016621, 2.200359], [6.045394, 2.199751, 2.879008], [7.388791, 4.541954, 3.460631], [6.045394, 6.699629, 4.013869], [7.388791, 2.669439, 5.104376], [7.388791, 5.423666, 15.495387], [0.671807, 1.393475, 14.40488], [7.388791, 3.551151, 13.851642], [0.671807, 5.893353, 13.270019], [7.388791, 8.076483, 12.59137], [0.671807, 2.26322, 11.933703], [7.388791, 4.513511, 11.344831], [0.671807, 6.731529, 10.708282], [7.388791, 0.893481, 10.059166], [0.671807, 3.169433, 9.45009], [7.388791, 5.391766, 8.800973], [0.671807, 7.609784, 8.164425], [7.388791, 1.799694, 7.575553], [0.671807, 4.046812, 6.917886], [7.388791, 6.229941, 6.239237], [0.671807, 0.511763, 5.657614]]}}, {"cell": "Σ9(221) tilt boundary with one Ag", "site": "in place of one Rh, 0.1 Å from site 3, with like sites only 2.69 Å apart, 12 neighbours at 2.68–3.16 Å and the next at 3.63", "energy_from_the_grain_eV": -0.318, "k_mesh": [4, 4, 2], "energy_eV": -617044.2683951192, "stress_GPa": [[-0.3608, -0.0, -0.0], [-0.0, -0.884, -0.4361], [-0.0, -0.4361, -1.4825]], "total_site_moment_bohr_magnetons": 0.0, "start_made_by": "relaxation in the learned potential PET-OMat", "start_angstrom": {"symbols": ["Rh", "Ag", "Rh", "Rh", "Rh", "Rh", "Rh", "Rh", "Rh", "Rh", "Rh", "Rh", "Rh", "Rh", "Rh", "Rh", "Rh", "Rh", "Rh", "Rh", "Rh", "Rh", "Rh", "Rh", "Rh", "Rh", "Rh", "Rh", "Rh", "Rh", "Rh", "Rh", "Rh", "Rh", "Rh", "Rh", "Rh", "Rh", "Rh", "Rh", "Rh", "Rh", "Rh", "Rh", "Rh", "Rh", "Rh", "Rh", "Rh", "Rh", "Rh", "Rh", "Rh", "Rh", "Rh", "Rh", "Rh", "Rh", "Rh", "Rh", "Rh", "Rh", "Rh", "Rh", "Rh", "Rh", "Rh", "Rh", "Rh", "Rh", "Rh", "Rh", "Rh", "Rh", "Rh", "Rh", "Rh", "Rh", "Rh", "Rh", "Rh", "Rh", "Rh", "Rh", "Rh", "Rh", "Rh", "Rh", "Rh", "Rh", "Rh", "Rh", "Rh", "Rh", "Rh", "Rh"], "cell": [[8.060381, 0.0, 0.0], [0.0, 8.060381, 0.0], [0.0, 0.0, 20.782022]], "positions": [[3.352655, 7.574065, 16.047265], [4.702941, 1.959916, 16.58797], [3.325106, 4.131148, 17.368247], [4.702941, 6.336337, 17.975834], [3.348253, 0.510256, 18.58218], [4.702941, 2.745355, 19.2459], [3.359185, 4.962899, 19.865224], [4.702941, 7.231891, 20.463778], [0.672751, 1.3919, 0.326968], [2.015716, 3.609889, 0.966752], [0.672751, 5.859765, 1.549422], [2.016133, 0.04316, 2.215535], [0.672751, 2.229166, 2.875816], [2.015611, 4.561262, 3.48482], [0.672751, 6.718946, 4.017529], [2.014724, 2.653729, 5.103378], [2.015866, 5.442038, 15.494546], [3.332488, 1.322888, 14.364746], [2.020363, 3.523005, 13.885706], [3.360924, 5.858474, 13.262884], [2.013377, 8.043227, 12.568892], [3.35891, 2.245407, 11.923867], [2.016639, 4.489406, 11.347844], [3.360158, 6.704869, 10.697558], [2.014979, 0.876134, 10.054115], [3.358385, 3.152735, 9.446128], [2.015592, 5.371314, 8.795101], [3.359045, 7.591605, 8.164729], [2.015735, 1.786243, 7.577923], [3.359897, 4.029874, 6.914803], [2.015938, 6.210392, 6.234332], [3.359342, 0.503882, 5.673996], [6.053227, 7.574065, 16.047265], [7.428641, 1.908043, 16.616938], [6.080776, 4.131148, 17.368247], [7.393369, 6.335833, 17.985491], [6.05763, 0.510256, 18.58218], [7.382729, 2.731547, 19.199707], [6.046698, 4.962899, 19.865224], [7.392946, 7.228244, 20.471687], [3.358068, 1.39037, 0.329639], [4.702941, 3.611897, 0.972616], [3.359245, 5.857106, 1.561751], [4.702941, 0.042948, 2.211382], [3.358718, 2.227327, 2.880534], [4.702941, 4.558342, 3.477128], [3.360449, 6.720583, 4.020777], [4.702941, 2.655478, 5.104713], [4.702941, 5.409456, 15.50154], [6.073394, 1.322888, 14.364746], [4.702941, 3.516035, 13.843062], [6.044958, 5.858474, 13.262884], [4.702941, 8.050619, 12.581748], [6.046972, 2.245407, 11.923867], [4.702941, 4.489854, 11.336892], [6.045724, 6.704869, 10.697558], [4.702941, 0.873511, 10.056184], [6.047498, 3.152735, 9.446128], [4.702941, 5.372321, 8.796381], [6.046838, 7.591605, 8.164729], [4.702941, 1.785431, 7.578045], [6.045985, 4.029874, 6.914803], [4.702941, 6.212054, 6.235699], [6.04654, 0.503882, 5.673996], [0.672751, 7.604535, 16.073992], [1.977242, 1.908043, 16.616938], [0.672751, 4.081541, 17.319589], [2.012513, 6.335833, 17.985491], [0.672751, 0.512885, 18.562478], [2.023154, 2.731547, 19.199707], [0.672751, 4.949641, 19.856203], [2.012936, 7.228244, 20.471687], [6.047814, 1.39037, 0.329639], [7.390166, 3.609889, 0.966752], [6.046637, 5.857106, 1.561751], [7.38975, 0.04316, 2.215535], [6.047164, 2.227327, 2.880534], [7.390271, 4.561262, 3.48482], [6.045433, 6.720583, 4.020777], [7.391158, 2.653729, 5.103378], [7.390016, 5.442038, 15.494546], [0.672751, 1.356204, 14.389452], [7.385519, 3.523005, 13.885706], [0.672751, 5.861598, 13.258775], [7.392505, 8.043227, 12.568892], [0.672751, 2.247051, 11.933996], [7.389243, 4.489406, 11.347844], [0.672751, 6.709328, 10.705743], [7.390903, 0.876134, 10.054115], [0.672751, 3.153445, 9.45148], [7.39029, 5.371314, 8.795101], [0.672751, 7.589406, 8.163505], [7.390147, 1.786243, 7.577923], [0.672751, 4.03021, 6.917661], [7.389945, 6.210392, 6.234332], [0.672751, 0.502067, 5.673454]]}, "relaxed_by_dft_angstrom": {"symbols": ["Rh", "Ag", "Rh", "Rh", "Rh", "Rh", "Rh", "Rh", "Rh", "Rh", "Rh", "Rh", "Rh", "Rh", "Rh", "Rh", "Rh", "Rh", "Rh", "Rh", "Rh", "Rh", "Rh", "Rh", "Rh", "Rh", "Rh", "Rh", "Rh", "Rh", "Rh", "Rh", "Rh", "Rh", "Rh", "Rh", "Rh", "Rh", "Rh", "Rh", "Rh", "Rh", "Rh", "Rh", "Rh", "Rh", "Rh", "Rh", "Rh", "Rh", "Rh", "Rh", "Rh", "Rh", "Rh", "Rh", "Rh", "Rh", "Rh", "Rh", "Rh", "Rh", "Rh", "Rh", "Rh", "Rh", "Rh", "Rh", "Rh", "Rh", "Rh", "Rh", "Rh", "Rh", "Rh", "Rh", "Rh", "Rh", "Rh", "Rh", "Rh", "Rh", "Rh", "Rh", "Rh", "Rh", "Rh", "Rh", "Rh", "Rh", "Rh", "Rh", "Rh", "Rh", "Rh", "Rh"], "cell": [[8.060381, 0.0, 0.0], [0.0, 8.060381, 0.0], [0.0, 0.0, 20.782022]], "positions": [[3.350856, 7.580616, 16.051358], [4.702941, 1.950205, 16.587579], [3.328929, 4.125556, 17.359348], [4.702941, 6.341269, 17.978076], [3.348876, 0.511468, 18.581259], [4.702941, 2.744377, 19.24443], [3.360502, 4.960874, 19.861166], [4.702941, 7.230436, 20.464181], [0.672751, 1.394576, 0.329899], [2.015688, 3.610186, 0.9662], [0.672751, 5.861435, 1.549688], [2.01608, 0.045164, 2.218879], [0.672751, 2.229988, 2.879183], [2.017268, 4.559732, 3.479302], [0.672751, 6.712537, 4.019177], [2.014762, 2.658995, 5.104858], [2.016678, 5.445583, 15.492241], [3.334802, 1.326813, 14.366166], [2.018328, 3.519211, 13.885665], [3.362575, 5.854645, 13.261699], [2.013435, 8.038374, 12.572948], [3.357931, 2.244549, 11.929298], [2.015682, 4.48573, 11.34721], [3.359347, 6.703646, 10.699912], [2.015321, 0.874792, 10.055631], [3.358595, 3.15142, 9.445137], [2.015727, 5.372519, 8.796188], [3.359508, 7.593902, 8.165704], [2.015457, 1.785362, 7.577418], [3.36085, 4.032424, 6.914668], [2.016304, 6.213516, 6.236451], [3.359633, 0.507481, 5.668925], [6.055026, 7.580616, 16.051358], [7.423765, 1.912919, 16.610655], [6.076953, 4.125556, 17.359348], [7.394726, 6.336152, 17.984992], [6.057007, 0.511468, 18.581259], [7.383698, 2.729715, 19.198405], [6.04538, 4.960874, 19.861166], [7.391739, 7.226855, 20.471485], [3.357738, 1.390025, 0.331483], [4.702941, 3.612263, 0.975519], [3.357146, 5.859902, 1.560062], [4.702941, 0.044032, 2.210836], [3.358616, 2.226527, 2.882689], [4.702941, 4.555771, 3.469306], [3.361831, 6.71667, 4.021553], [4.702941, 2.660505, 5.104993], [4.702941, 5.418495, 15.502304], [6.07108, 1.326813, 14.366166], [4.702941, 3.518164, 13.844395], [6.043308, 5.854645, 13.261699], [4.702941, 8.045791, 12.584354], [6.047951, 2.244549, 11.929298], [4.702941, 4.488312, 11.335748], [6.046536, 6.703646, 10.699912], [4.702941, 0.874756, 10.059849], [6.047287, 3.15142, 9.445137], [4.702941, 5.372869, 8.798196], [6.046375, 7.593902, 8.165704], [4.702941, 1.784476, 7.578185], [6.045033, 4.032424, 6.914668], [4.702941, 6.215361, 6.238096], [6.046249, 0.507481, 5.668925], [0.672751, 7.602889, 16.073316], [1.982117, 1.912919, 16.610655], [0.672751, 4.082772, 17.317888], [2.011157, 6.336152, 17.984992], [0.672751, 0.511631, 18.568534], [2.022184, 2.729715, 19.198405], [0.672751, 4.94806, 19.854088], [2.014143, 7.226855, 20.471485], [6.048144, 1.390025, 0.331483], [7.390194, 3.610186, 0.9662], [6.048736, 5.859902, 1.560062], [7.389803, 0.045164, 2.218879], [6.047267, 2.226527, 2.882689], [7.388614, 4.559732, 3.479302], [6.044052, 6.71667, 4.021553], [7.39112, 2.658995, 5.104858], [7.389204, 5.445583, 15.492241], [0.672751, 1.351998, 14.389594], [7.387554, 3.519211, 13.885665], [0.672751, 5.854199, 13.257158], [7.392447, 8.038374, 12.572948], [0.672751, 2.244353, 11.935247], [7.3902, 4.48573, 11.34721], [0.672751, 6.708602, 10.710116], [7.390561, 0.874792, 10.055631], [0.672751, 3.15236, 9.449663], [7.390155, 5.372519, 8.796188], [0.672751, 7.590583, 8.164385], [7.390426, 1.785362, 7.577418], [0.672751, 4.032342, 6.918523], [7.389579, 6.213516, 6.236451], [0.672751, 0.50499, 5.66871]]}}, {"cell": "Σ9(221) tilt boundary with one Ag", "site": "in place of one Rh, 0.1 Å from site 2, with like sites only 2.69 Å apart, 11 neighbours at 2.54–3.17 Å and the next at 3.64", "energy_from_the_grain_eV": -0.242, "k_mesh": [4, 4, 2], "energy_eV": -617044.195181779, "stress_GPa": [[-0.0934, -0.0, -0.0], [-0.0, -1.2917, 0.308], [-0.0, 0.308, -1.3207]], "total_site_moment_bohr_magnetons": 0.0, "start_made_by": "relaxation in the learned potential PET-OMat", "start_angstrom": {"symbols": ["Rh", "Rh", "Rh", "Rh", "Rh", "Rh", "Rh", "Rh", "Rh", "Rh", "Rh", "Rh", "Rh", "Rh", "Rh", "Rh", "Rh", "Rh", "Rh", "Rh", "Rh", "Rh", "Rh", "Rh", "Rh", "Rh", "Rh", "Rh", "Rh", "Rh", "Rh", "Rh", "Rh", "Rh", "Rh", "Rh", "Rh", "Rh", "Rh", "Rh", "Rh", "Rh", "Rh", "Rh", "Rh", "Rh", "Rh", "Rh", "Rh", "Rh", "Rh", "Rh", "Rh", "Rh", "Rh", "Rh", "Rh", "Rh", "Rh", "Rh", "Rh", "Rh", "Rh", "Rh", "Ag", "Rh", "Rh", "Rh", "Rh", "Rh", "Rh", "Rh", "Rh", "Rh", "Rh", "Rh", "Rh", "Rh", "Rh", "Rh", "Rh", "Rh", "Rh", "Rh", "Rh", "Rh", "Rh", "Rh", "Rh", "Rh", "Rh", "Rh", "Rh", "Rh", "Rh", "Rh"], "cell": [[8.060381, 0.0, 0.0], [0.0, 8.060381, 0.0], [0.0, 0.0, 20.782022]], "positions": [[3.389105, 7.542743, 16.012923], [4.702941, 1.808749, 16.661425], [3.361942, 4.006947, 17.334775], [4.702941, 6.256056, 17.972932], [3.351341, 0.444138, 18.553924], [4.702941, 2.66073, 19.212372], [3.361958, 4.896443, 19.861678], [4.702941, 7.176871, 20.456798], [0.672751, 1.341789, 0.342849], [2.01666, 3.558294, 0.971049], [0.672751, 5.811639, 1.552702], [2.017457, -0.004043, 2.21244], [0.672751, 2.178635, 2.891892], [2.016498, 4.534501, 3.462989], [0.672751, 6.687104, 4.025755], [2.016152, 2.685745, 5.113178], [2.023312, 5.319942, 15.51699], [3.354162, 1.448215, 14.422821], [2.032006, 3.602131, 13.774562], [3.355457, 5.952318, 13.313265], [2.008768, 8.12423, 12.610981], [3.363987, 2.288265, 11.917682], [2.020254, 4.560842, 11.326113], [3.357365, 6.774614, 10.720944], [2.015515, 0.923205, 10.056543], [3.361098, 3.201938, 9.446462], [2.017116, 5.426402, 8.802061], [3.359497, 7.639202, 8.165193], [2.016461, 1.825281, 7.575391], [3.360348, 4.073964, 6.920203], [2.016439, 6.257815, 6.249881], [3.359771, 0.527545, 5.650336], [6.016778, 7.542743, 16.012923], [7.373481, 1.849271, 16.662375], [6.04394, 4.006947, 17.334775], [7.380298, 6.251371, 17.992422], [6.054541, 0.444138, 18.553924], [7.389234, 2.667464, 19.215442], [6.043924, 4.896443, 19.861678], [7.39057, 7.177824, 20.461368], [3.359165, 1.336126, 0.33427], [4.702941, 3.562445, 0.95624], [3.359454, 5.813081, 1.554285], [4.702941, -0.002218, 2.209718], [3.361322, 2.17614, 2.89828], [4.702941, 4.531038, 3.459192], [3.360798, 6.686082, 4.026174], [4.702941, 2.686592, 5.113801], [4.702941, 5.364618, 15.519642], [6.05172, 1.448215, 14.422821], [4.702941, 3.586391, 13.809471], [6.050425, 5.952318, 13.313265], [4.702941, 8.121686, 12.600391], [6.041895, 2.288265, 11.917682], [4.702941, 4.560551, 11.345264], [6.048517, 6.774614, 10.720944], [4.702941, 0.921233, 10.055006], [6.044784, 3.201938, 9.446462], [4.702941, 5.427369, 8.809405], [6.046385, 7.639202, 8.165193], [4.702941, 1.824151, 7.574897], [6.045535, 4.073964, 6.920203], [4.702941, 6.257541, 6.253016], [6.046111, 0.527545, 5.650336], [0.672751, 7.574797, 15.916407], [2.032401, 1.849271, 16.662375], [0.672751, 4.02144, 17.338196], [2.025584, 6.251371, 17.992422], [0.672751, 0.451997, 18.586043], [2.016649, 2.667464, 19.215442], [0.672751, 4.900487, 19.853419], [2.015312, 7.177824, 20.461368], [6.046717, 1.336126, 0.33427], [7.389222, 3.558294, 0.971049], [6.046428, 5.813081, 1.554285], [7.388425, -0.004043, 2.21244], [6.044561, 2.17614, 2.89828], [7.389384, 4.534501, 3.462989], [6.045084, 6.686082, 4.026174], [7.38973, 2.685745, 5.113178], [7.38257, 5.319942, 15.51699], [0.672751, 1.550132, 14.405536], [7.373876, 3.602131, 13.774562], [0.672751, 5.921146, 13.271131], [7.397114, 8.12423, 12.610981], [0.672751, 2.303786, 11.907497], [7.385628, 4.560842, 11.326113], [0.672751, 6.775244, 10.71414], [7.390367, 0.923205, 10.056543], [0.672751, 3.203237, 9.439823], [7.388767, 5.426402, 8.802061], [0.672751, 7.639571, 8.164188], [7.389421, 1.825281, 7.575391], [0.672751, 4.074393, 6.915861], [7.389444, 6.257815, 6.249881], [0.672751, 0.527775, 5.650119]]}, "relaxed_by_dft_angstrom": {"symbols": ["Rh", "Rh", "Rh", "Rh", "Rh", "Rh", "Rh", "Rh", "Rh", "Rh", "Rh", "Rh", "Rh", "Rh", "Rh", "Rh", "Rh", "Rh", "Rh", "Rh", "Rh", "Rh", "Rh", "Rh", "Rh", "Rh", "Rh", "Rh", "Rh", "Rh", "Rh", "Rh", "Rh", "Rh", "Rh", "Rh", "Rh", "Rh", "Rh", "Rh", "Rh", "Rh", "Rh", "Rh", "Rh", "Rh", "Rh", "Rh", "Rh", "Rh", "Rh", "Rh", "Rh", "Rh", "Rh", "Rh", "Rh", "Rh", "Rh", "Rh", "Rh", "Rh", "Rh", "Rh", "Ag", "Rh", "Rh", "Rh", "Rh", "Rh", "Rh", "Rh", "Rh", "Rh", "Rh", "Rh", "Rh", "Rh", "Rh", "Rh", "Rh", "Rh", "Rh", "Rh", "Rh", "Rh", "Rh", "Rh", "Rh", "Rh", "Rh", "Rh", "Rh", "Rh", "Rh", "Rh"], "cell": [[8.060381, 0.0, 0.0], [0.0, 8.060381, 0.0], [0.0, 0.0, 20.782022]], "positions": [[3.388972, 7.552342, 16.034991], [4.702941, 1.825282, 16.647772], [3.361058, 4.012853, 17.329611], [4.702941, 6.25327, 17.973925], [3.350456, 0.450944, 18.553713], [4.702941, 2.664226, 19.207138], [3.362697, 4.897377, 19.860368], [4.702941, 7.17988, 20.456552], [0.672751, 1.346172, 0.342062], [2.016855, 3.559437, 0.971206], [0.672751, 5.814255, 1.550121], [2.017917, -0.002072, 2.212982], [0.672751, 2.179595, 2.892316], [2.015471, 4.535555, 3.460509], [0.672751, 6.688064, 4.025019], [2.016614, 2.688204, 5.113318], [2.021818, 5.343425, 15.509556], [3.361305, 1.429469, 14.414926], [2.035081, 3.58721, 13.798877], [3.354587, 5.938051, 13.297798], [2.010886, 8.112955, 12.606557], [3.365656, 2.289129, 11.917533], [2.020931, 4.551354, 11.328044], [3.357663, 6.768748, 10.716277], [2.013249, 0.923741, 10.059522], [3.362262, 3.199419, 9.447164], [2.016414, 5.425038, 8.80098], [3.359306, 7.639852, 8.16484], [2.016086, 1.826891, 7.575578], [3.360092, 4.077134, 6.920306], [2.01588, 6.260734, 6.250092], [3.36028, 0.529457, 5.649368], [6.01691, 7.552342, 16.034991], [7.378641, 1.856115, 16.644937], [6.044824, 4.012853, 17.329611], [7.377678, 6.249579, 17.997465], [6.055427, 0.450944, 18.553713], [7.388809, 2.673022, 19.209755], [6.043185, 4.897377, 19.860368], [7.389951, 7.179993, 20.463352], [3.359401, 1.338906, 0.330055], [4.702941, 3.561664, 0.958218], [3.360443, 5.813742, 1.554035], [4.702941, 0.000102, 2.209257], [3.361276, 2.17589, 2.900361], [4.702941, 4.53139, 3.461302], [3.360311, 6.686373, 4.025504], [4.702941, 2.688858, 5.116004], [4.702941, 5.383703, 15.510107], [6.044578, 1.429469, 14.414926], [4.702941, 3.574767, 13.828237], [6.051296, 5.938051, 13.297798], [4.702941, 8.111133, 12.597348], [6.040226, 2.289129, 11.917533], [4.702941, 4.552744, 11.347481], [6.048219, 6.768748, 10.716277], [4.702941, 0.919507, 10.057411], [6.043621, 3.199419, 9.447164], [4.702941, 5.425676, 8.807222], [6.046576, 7.639852, 8.16484], [4.702941, 1.824519, 7.57525], [6.045791, 4.077134, 6.920306], [4.702941, 6.260396, 6.251236], [6.045602, 0.529457, 5.649368], [0.672751, 7.578598, 15.965383], [2.027242, 1.856115, 16.644937], [0.672751, 4.025347, 17.32892], [2.028204, 6.249579, 17.997465], [0.672751, 0.460391, 18.590958], [2.017074, 2.673022, 19.209755], [0.672751, 4.899062, 19.853958], [2.015931, 7.179993, 20.463352], [6.046481, 1.338906, 0.330055], [7.389028, 3.559437, 0.971206], [6.045439, 5.813742, 1.554035], [7.387965, -0.002072, 2.212982], [6.044606, 2.17589, 2.900361], [7.390412, 4.535555, 3.460509], [6.045571, 6.686373, 4.025504], [7.389268, 2.688204, 5.113318], [7.384064, 5.343425, 15.509556], [0.672751, 1.518764, 14.394048], [7.370802, 3.58721, 13.798877], [0.672751, 5.910137, 13.267245], [7.394996, 8.112955, 12.606557], [0.672751, 2.308851, 11.918423], [7.384951, 4.551354, 11.328044], [0.672751, 6.767508, 10.712569], [7.392633, 0.923741, 10.059522], [0.672751, 3.200719, 9.442446], [7.389468, 5.425038, 8.80098], [0.672751, 7.640255, 8.165669], [7.389796, 1.826891, 7.575578], [0.672751, 4.077432, 6.914575], [7.390002, 6.260734, 6.250092], [0.672751, 0.52904, 5.651795]]}}, {"cell": "Σ9(221) tilt boundary with one Ag", "site": "in place of one Rh, 0.1 Å from site 4, with like sites only 2.69 Å apart, 11 neighbours at 2.67–2.80 Å and the next at 3.67", "energy_from_the_grain_eV": -0.169, "k_mesh": [4, 4, 2], "energy_eV": -617044.1243184378, "stress_GPa": [[-0.4665, -0.0, -0.0], [-0.0, -1.2939, 0.0645], [-0.0, 0.0645, -1.1795]], "total_site_moment_bohr_magnetons": 0.0, "start_made_by": "relaxation in the learned potential PET-OMat", "start_angstrom": {"symbols": ["Rh", "Rh", "Rh", "Rh", "Rh", "Rh", "Rh", "Rh", "Rh", "Rh", "Rh", "Rh", "Rh", "Rh", "Rh", "Rh", "Rh", "Rh", "Rh", "Rh", "Rh", "Rh", "Rh", "Rh", "Rh", "Rh", "Rh", "Rh", "Rh", "Rh", "Rh", "Rh", "Rh", "Rh", "Rh", "Rh", "Rh", "Rh", "Rh", "Rh", "Rh", "Rh", "Rh", "Rh", "Rh", "Rh", "Rh", "Rh", "Rh", "Rh", "Rh", "Rh", "Rh", "Rh", "Rh", "Rh", "Rh", "Rh", "Rh", "Rh", "Rh", "Rh", "Rh", "Rh", "Rh", "Rh", "Ag", "Rh", "Rh", "Rh", "Rh", "Rh", "Rh", "Rh", "Rh", "Rh", "Rh", "Rh", "Rh", "Rh", "Rh", "Rh", "Rh", "Rh", "Rh", "Rh", "Rh", "Rh", "Rh", "Rh", "Rh", "Rh", "Rh", "Rh", "Rh", "Rh"], "cell": [[8.060381, 0.0, 0.0], [0.0, 8.060381, 0.0], [0.0, 0.0, 20.782022]], "positions": [[3.369074, 7.606124, 16.072499], [4.702941, 1.878475, 16.630192], [3.400474, 4.061572, 17.306208], [4.702941, 6.298201, 17.979877], [3.362294, 0.487741, 18.579941], [4.702941, 2.700601, 19.194478], [3.351566, 4.930298, 19.843053], [4.702941, 7.201229, 20.467335], [0.672751, 1.371101, 0.328847], [2.015968, 3.589326, 0.963206], [0.672751, 5.841285, 1.56669], [2.017382, 0.026996, 2.215949], [0.672751, 2.209898, 2.885947], [2.017681, 4.547219, 3.477202], [0.672751, 6.703402, 4.020454], [2.015904, 2.666881, 5.110581], [2.046581, 5.494324, 15.450898], [3.362594, 1.394758, 14.402967], [2.016382, 3.554318, 13.862878], [3.362942, 5.882829, 13.241657], [2.015529, 8.076761, 12.59472], [3.35856, 2.26329, 11.936549], [2.014711, 4.506077, 11.338518], [3.358652, 6.731994, 10.707107], [2.015745, 0.893767, 10.063425], [3.35983, 3.166611, 9.449667], [2.015893, 5.390787, 8.801701], [3.359442, 7.609812, 8.166889], [2.015893, 1.796835, 7.578873], [3.359562, 4.045756, 6.920886], [2.016198, 6.229502, 6.243721], [3.359727, 0.512479, 5.661444], [6.036808, 7.606124, 16.072499], [7.360484, 1.800031, 16.647886], [6.005409, 4.061572, 17.306208], [7.376132, 6.321848, 17.982541], [6.043589, 0.487741, 18.579941], [7.375382, 2.705455, 19.220165], [6.054316, 4.930298, 19.843053], [7.390833, 7.205635, 20.467498], [3.358627, 1.372516, 0.330869], [4.702941, 3.589494, 0.9616], [3.358691, 5.833518, 1.554922], [4.702941, 0.027801, 2.198723], [3.359627, 2.207424, 2.88919], [4.702941, 4.547971, 3.470405], [3.361668, 6.704502, 4.020768], [4.702941, 2.668664, 5.10988], [4.702941, 5.458707, 15.487563], [6.043288, 1.394758, 14.402967], [4.702941, 3.557903, 13.856903], [6.04294, 5.882829, 13.241657], [4.702941, 8.075829, 12.590913], [6.047322, 2.26329, 11.936549], [4.702941, 4.509197, 11.341624], [6.04723, 6.731994, 10.707107], [4.702941, 0.894228, 10.062068], [6.046053, 3.166611, 9.449667], [4.702941, 5.3911, 8.802077], [6.04644, 7.609812, 8.166889], [4.702941, 1.797572, 7.578557], [6.04632, 4.045756, 6.920886], [4.702941, 6.229607, 6.24385], [6.046155, 0.512479, 5.661444], [0.672751, 7.582127, 16.07478], [2.045398, 1.800031, 16.647886], [0.672751, 4.030905, 17.216682], [2.02975, 6.321848, 17.982541], [0.672751, 0.499461, 18.573757], [2.0305, 2.705455, 19.220165], [0.672751, 4.943424, 19.875402], [2.01505, 7.205635, 20.467498], [6.047255, 1.372516, 0.330869], [7.389915, 3.589326, 0.963206], [6.047191, 5.833518, 1.554922], [7.388501, 0.026996, 2.215949], [6.046255, 2.207424, 2.88919], [7.388201, 4.547219, 3.477202], [6.044215, 6.704502, 4.020768], [7.389979, 2.666881, 5.110581], [7.359301, 5.494324, 15.450898], [0.672751, 1.391886, 14.420603], [7.3895, 3.554318, 13.862878], [0.672751, 5.884626, 13.252445], [7.390353, 8.076761, 12.59472], [0.672751, 2.262369, 11.945136], [7.391171, 4.506077, 11.338518], [0.672751, 6.730642, 10.709327], [7.390137, 0.893767, 10.063425], [0.672751, 3.165292, 9.452002], [7.389989, 5.390787, 8.801701], [0.672751, 7.609009, 8.168105], [7.389989, 1.796835, 7.578873], [0.672751, 4.045094, 6.921498], [7.389684, 6.229502, 6.243721], [0.672751, 0.511979, 5.662653]]}, "relaxed_by_dft_angstrom": {"symbols": ["Rh", "Rh", "Rh", "Rh", "Rh", "Rh", "Rh", "Rh", "Rh", "Rh", "Rh", "Rh", "Rh", "Rh", "Rh", "Rh", "Rh", "Rh", "Rh", "Rh", "Rh", "Rh", "Rh", "Rh", "Rh", "Rh", "Rh", "Rh", "Rh", "Rh", "Rh", "Rh", "Rh", "Rh", "Rh", "Rh", "Rh", "Rh", "Rh", "Rh", "Rh", "Rh", "Rh", "Rh", "Rh", "Rh", "Rh", "Rh", "Rh", "Rh", "Rh", "Rh", "Rh", "Rh", "Rh", "Rh", "Rh", "Rh", "Rh", "Rh", "Rh", "Rh", "Rh", "Rh", "Rh", "Rh", "Ag", "Rh", "Rh", "Rh", "Rh", "Rh", "Rh", "Rh", "Rh", "Rh", "Rh", "Rh", "Rh", "Rh", "Rh", "Rh", "Rh", "Rh", "Rh", "Rh", "Rh", "Rh", "Rh", "Rh", "Rh", "Rh", "Rh", "Rh", "Rh", "Rh"], "cell": [[8.060381, 0.0, 0.0], [0.0, 8.060381, 0.0], [0.0, 0.0, 20.782022]], "positions": [[3.370157, 7.604473, 16.066896], [4.702941, 1.874284, 16.630103], [3.401122, 4.056353, 17.307881], [4.702941, 6.296765, 17.975294], [3.364474, 0.482978, 18.581617], [4.702941, 2.693938, 19.194966], [3.351376, 4.928751, 19.842039], [4.702941, 7.19596, 20.469185], [0.672751, 1.366932, 0.333007], [2.015154, 3.588378, 0.962978], [0.672751, 5.839133, 1.572024], [2.017923, 0.027235, 2.217084], [0.672751, 2.214283, 2.884764], [2.018453, 4.547383, 3.479503], [0.672751, 6.704211, 4.02038], [2.01616, 2.66698, 5.111983], [2.046441, 5.480495, 15.458588], [3.359776, 1.405559, 14.403954], [2.018391, 3.561675, 13.84795], [3.360645, 5.889097, 13.25], [2.015861, 8.081584, 12.598075], [3.359594, 2.263326, 11.93131], [2.015036, 4.509562, 11.338938], [3.357808, 6.735345, 10.710398], [2.016328, 0.894055, 10.062117], [3.36027, 3.169255, 9.448839], [2.016402, 5.392566, 8.80225], [3.358484, 7.609919, 8.166229], [2.015179, 1.79743, 7.579242], [3.359511, 4.047222, 6.922173], [2.016851, 6.227279, 6.239406], [3.359811, 0.513117, 5.662267], [6.035725, 7.604473, 16.066896], [7.365175, 1.794594, 16.648669], [6.00476, 4.056353, 17.307881], [7.377421, 6.32058, 17.979322], [6.041408, 0.482978, 18.581617], [7.377669, 2.703895, 19.214771], [6.054506, 4.928751, 19.842039], [7.391896, 7.20222, 20.467234], [3.358913, 1.368923, 0.331496], [4.702941, 3.589625, 0.959863], [3.359432, 5.831999, 1.555717], [4.702941, 0.029997, 2.201619], [3.358829, 2.209473, 2.889278], [4.702941, 4.546843, 3.470208], [3.363181, 6.705117, 4.019816], [4.702941, 2.670658, 5.111275], [4.702941, 5.448109, 15.487499], [6.046106, 1.405559, 14.403954], [4.702941, 3.556091, 13.851917], [6.045237, 5.889097, 13.25], [4.702941, 8.078952, 12.594241], [6.046288, 2.263326, 11.93131], [4.702941, 4.514473, 11.345024], [6.048074, 6.735345, 10.710398], [4.702941, 0.893485, 10.060481], [6.045612, 3.169255, 9.448839], [4.702941, 5.393087, 8.804237], [6.047398, 7.609919, 8.166229], [4.702941, 1.798254, 7.5791], [6.046372, 4.047222, 6.922173], [4.702941, 6.229444, 6.243327], [6.046071, 0.513117, 5.662267], [0.672751, 7.576483, 16.058293], [2.040707, 1.794594, 16.648669], [0.672751, 4.027329, 17.22578], [2.028462, 6.32058, 17.979322], [0.672751, 0.497751, 18.574009], [2.028213, 2.703895, 19.214771], [0.672751, 4.943782, 19.873378], [2.013987, 7.20222, 20.467234], [6.046969, 1.368923, 0.331496], [7.390728, 3.588378, 0.962978], [6.04645, 5.831999, 1.555717], [7.38796, 0.027235, 2.217084], [6.047053, 2.209473, 2.889278], [7.38743, 4.547383, 3.479503], [6.042701, 6.705117, 4.019816], [7.389722, 2.66698, 5.111983], [7.359441, 5.480495, 15.458588], [0.672751, 1.406813, 14.420463], [7.387492, 3.561675, 13.84795], [0.672751, 5.893259, 13.262999], [7.390021, 8.081584, 12.598075], [0.672751, 2.261912, 11.94049], [7.390846, 4.509562, 11.338938], [0.672751, 6.733055, 10.712984], [7.389554, 0.894055, 10.062117], [0.672751, 3.167155, 9.451705], [7.38948, 5.392566, 8.80225], [0.672751, 7.607831, 8.169196], [7.390703, 1.79743, 7.579242], [0.672751, 4.046682, 6.9217], [7.389032, 6.227279, 6.239406], [0.672751, 0.512841, 5.663582]]}}, {"cell": "clean Σ5(100) twist boundary", "k_mesh": [4, 4, 2], "energy_eV": -641516.1895458375, "stress_GPa": [[0.8023, 0.0, -0.0], [0.0, 0.8023, -0.0], [-0.0, -0.0, -0.1472]], "total_site_moment_bohr_magnetons": 0.0, "start_made_by": "relaxation in the learned potential PET-OMat", "start_angstrom": {"symbols": ["Rh", "Rh", "Rh", "Rh", "Rh", "Rh", "Rh", "Rh", "Rh", "Rh", "Rh", "Rh", "Rh", "Rh", "Rh", "Rh", "Rh", "Rh", "Rh", "Rh", "Rh", "Rh", "Rh", "Rh", "Rh", "Rh", "Rh", "Rh", "Rh", "Rh", "Rh", "Rh", "Rh", "Rh", "Rh", "Rh", "Rh", "Rh", "Rh", "Rh", "Rh", "Rh", "Rh", "Rh", "Rh", "Rh", "Rh", "Rh", "Rh", "Rh", "Rh", "Rh", "Rh", "Rh", "Rh", "Rh", "Rh", "Rh", "Rh", "Rh", "Rh", "Rh", "Rh", "Rh", "Rh", "Rh", "Rh", "Rh", "Rh", "Rh", "Rh", "Rh", "Rh", "Rh", "Rh", "Rh", "Rh", "Rh", "Rh", "Rh", "Rh", "Rh", "Rh", "Rh", "Rh", "Rh", "Rh", "Rh", "Rh", "Rh", "Rh", "Rh", "Rh", "Rh", "Rh", "Rh", "Rh", "Rh", "Rh", "Rh"], "cell": [[8.060381, -2.686794, 0.0], [2.686794, 8.060381, 0.0], [0.0, 0.0, 19.503282]], "positions": [[8.083359, 2.701958, 15.791338], [2.668111, 2.695696, 15.791338], [2.692072, 5.36479, 15.791338], [8.062528, -2.67476, 15.519738], [8.059397, 0.032864, 15.791338], [9.422802, 4.045449, 17.599945], [4.035563, 4.025347, 17.599945], [6.715907, 1.372307, 17.599945], [1.328668, 1.352205, 17.599945], [1.345544, 4.042224, 17.627482], [0.002148, 0.012033, 0.010569], [8.048191, 0.004111, 0.010569], [8.054606, 2.713164, 0.010569], [2.696864, 2.68449, 0.010569], [2.703279, 5.393543, 0.010569], [1.328668, 1.352205, 1.924476], [1.345544, 4.042224, 1.896938], [9.422802, 4.045449, 1.924476], [4.035563, 4.025347, 1.924476], [6.715907, 1.372307, 1.924476], [2.668111, 2.695696, 3.733082], [2.692072, 5.36479, 3.733082], [5.375735, 2.698827, 4.004682], [8.059397, 0.032864, 3.733082], [8.083359, 2.701958, 3.733082], [2.972624, 6.206444, 13.484723], [7.778846, -0.80879, 13.484723], [7.241705, 2.98251, 13.484723], [9.405925, 1.35543, 13.756323], [3.509765, 2.415144, 13.484723], [7.537876, 1.098317, 11.676117], [1.602657, 2.174174, 11.676117], [9.148812, 3.22348, 11.676117], [3.213594, 4.299337, 11.676117], [5.375735, 2.698827, 11.64858], [9.405925, 1.35543, 9.76221], [3.480039, 2.423431, 9.76221], [2.964337, 6.176718, 9.76221], [7.787133, -0.779064, 9.76221], [7.271431, 2.974223, 9.76221], [3.213594, 4.299337, 7.848304], [8.062528, -2.67476, 7.875841], [7.537876, 1.098317, 7.848304], [1.602657, 2.174174, 7.848304], [9.148812, 3.22348, 7.848304], [7.778846, -0.80879, 6.039697], [7.241705, 2.98251, 6.039697], [9.405925, 1.35543, 5.768097], [3.509765, 2.415144, 6.039697], [2.972624, 6.206444, 6.039697], [2.709772, 0.015165, 15.791338], [8.041698, 5.382489, 15.791338], [5.378866, -0.008797, 15.791338], [5.375735, 2.698827, 15.519738], [5.372603, 5.406451, 15.791338], [4.049214, 1.358655, 17.599945], [6.722357, -1.34824, 17.599945], [4.029113, 6.745894, 17.599945], [6.702255, 4.038999, 17.599945], [4.032338, -1.331364, 17.627482], [5.375735, 2.698827, 0.010569], [5.361397, 5.377698, 0.010569], [2.681018, 0.026371, 0.010569], [8.070451, 5.371283, 0.010569], [5.390072, 0.019956, 0.010569], [6.702255, 4.038999, 1.924476], [4.032338, -1.331364, 1.896938], [4.049214, 1.358655, 1.924476], [6.722357, -1.34824, 1.924476], [4.029113, 6.745894, 1.924476], [8.041698, 5.382489, 3.733082], [5.378866, -0.008797, 3.733082], [8.062528, -2.67476, 4.004682], [5.372603, 5.406451, 3.733082], [2.709772, 0.015165, 3.733082], [5.659418, 0.832857, 13.484723], [5.092052, 4.564797, 13.484723], [1.868117, 0.295716, 13.484723], [4.032338, -1.331364, 13.756323], [8.883352, 5.101938, 13.484723], [4.851082, 6.471904, 11.676117], [6.976245, 4.860968, 11.676117], [3.775225, 0.536686, 11.676117], [5.900388, -1.07425, 11.676117], [8.062528, -2.67476, 11.64858], [4.032338, -1.331364, 9.76221], [8.853626, 5.110225, 9.76221], [5.65113, 0.803131, 9.76221], [5.100339, 4.594523, 9.76221], [1.897844, 0.287429, 9.76221], [5.900388, -1.07425, 7.848304], [5.375735, 2.698827, 7.875841], [4.851082, 6.471904, 7.848304], [6.976245, 4.860968, 7.848304], [3.775225, 0.536686, 7.848304], [5.092052, 4.564797, 6.039697], [1.868117, 0.295716, 6.039697], [4.032338, -1.331364, 5.768097], [8.883352, 5.101938, 6.039697], [5.659418, 0.832857, 6.039697]]}, "relaxed_by_dft_angstrom": {"symbols": ["Rh", "Rh", "Rh", "Rh", "Rh", "Rh", "Rh", "Rh", "Rh", "Rh", "Rh", "Rh", "Rh", "Rh", "Rh", "Rh", "Rh", "Rh", "Rh", "Rh", "Rh", "Rh", "Rh", "Rh", "Rh", "Rh", "Rh", "Rh", "Rh", "Rh", "Rh", "Rh", "Rh", "Rh", "Rh", "Rh", "Rh", "Rh", "Rh", "Rh", "Rh", "Rh", "Rh", "Rh", "Rh", "Rh", "Rh", "Rh", "Rh", "Rh", "Rh", "Rh", "Rh", "Rh", "Rh", "Rh", "Rh", "Rh", "Rh", "Rh", "Rh", "Rh", "Rh", "Rh", "Rh", "Rh", "Rh", "Rh", "Rh", "Rh", "Rh", "Rh", "Rh", "Rh", "Rh", "Rh", "Rh", "Rh", "Rh", "Rh", "Rh", "Rh", "Rh", "Rh", "Rh", "Rh", "Rh", "Rh", "Rh", "Rh", "Rh", "Rh", "Rh", "Rh", "Rh", "Rh", "Rh", "Rh", "Rh", "Rh"], "cell": [[8.060381, -2.686794, 0.0], [2.686794, 8.060381, 0.0], [0.0, 0.0, 19.503282]], "positions": [[8.09272, 2.694908, 15.78222], [2.65875, 2.702746, 15.78222], [2.685023, 5.35543, 15.78222], [8.062528, -2.674761, 15.528626], [8.066447, 0.042224, 15.78222], [9.417969, 4.045945, 17.601695], [4.03606, 4.030181, 17.601695], [6.71541, 1.367473, 17.601695], [1.333501, 1.351709, 17.601695], [1.345544, 4.042224, 17.639641], [0.002147, 0.012033, 0.010569], [8.04953, 7.3e-05, 0.010569], [8.050569, 2.711825, 0.010569], [2.700901, 2.685829, 0.010569], [2.701939, 5.397581, 0.010569], [1.333501, 1.351709, 1.922726], [1.345544, 4.042224, 1.884779], [9.417969, 4.045945, 1.922726], [4.03606, 4.030181, 1.922726], [6.71541, 1.367473, 1.922726], [2.65875, 2.702746, 3.7422], [2.685023, 5.35543, 3.7422], [5.375735, 2.698827, 3.995795], [8.066447, 0.042224, 3.7422], [8.09272, 2.694908, 3.7422], [2.9726, 6.218163, 13.493841], [7.778869, -0.820509, 13.493841], [7.229986, 2.982486, 13.493841], [9.405925, 1.35543, 13.747436], [3.521483, 2.415168, 13.493841], [7.535373, 1.094152, 11.674367], [1.606822, 2.171672, 11.674367], [9.144648, 3.225982, 11.674367], [3.216097, 4.303502, 11.674367], [5.375735, 2.698827, 11.63642], [9.405925, 1.35543, 9.76221], [3.477612, 2.426925, 9.76221], [2.960843, 6.174292, 9.76221], [7.790626, -0.776638, 9.76221], [7.273857, 2.970729, 9.76221], [3.216097, 4.303502, 7.850054], [8.062528, -2.674761, 7.888], [7.535373, 1.094152, 7.850054], [1.606822, 2.171672, 7.850054], [9.144648, 3.225982, 7.850054], [7.778869, -0.820509, 6.030579], [7.229986, 2.982486, 6.030579], [9.405925, 1.35543, 5.776985], [3.521483, 2.415168, 6.030579], [2.9726, 6.218163, 6.030579], [2.719132, 0.008115, 15.78222], [8.032337, 5.389539, 15.78222], [5.371816, -0.018158, 15.78222], [5.375735, 2.698827, 15.528626], [5.379654, 5.415812, 15.78222], [4.044381, 1.359152, 17.601695], [6.722853, -1.343407, 17.601695], [4.028616, 6.741061, 17.601695], [6.707088, 4.038502, 17.601695], [4.032338, -1.331364, 17.639641], [5.375735, 2.698827, 0.010569], [5.362737, 5.373661, 0.010569], [2.676981, 0.025032, 0.010569], [8.074489, 5.372622, 0.010569], [5.388733, 0.023993, 0.010569], [6.707088, 4.038502, 1.922726], [4.032338, -1.331364, 1.884779], [4.044381, 1.359152, 1.922726], [6.722853, -1.343407, 1.922726], [4.028616, 6.741061, 1.922726], [8.032337, 5.389539, 3.7422], [5.371816, -0.018158, 3.7422], [8.062528, -2.674761, 3.995795], [5.379654, 5.415812, 3.7422], [2.719132, 0.008115, 3.7422], [5.659394, 0.844576, 13.493841], [5.092076, 4.553078, 13.493841], [1.856399, 0.295693, 13.493841], [4.032338, -1.331364, 13.747436], [8.895071, 5.101961, 13.493841], [4.84858, 6.46774, 11.674367], [6.98041, 4.858465, 11.674367], [3.77106, 0.539189, 11.674367], [5.90289, -1.070086, 11.674367], [8.062528, -2.674761, 11.63642], [4.032338, -1.331364, 9.76221], [8.8512, 5.113719, 9.76221], [5.647637, 0.800705, 9.76221], [5.103833, 4.596949, 9.76221], [1.90027, 0.283935, 9.76221], [5.90289, -1.070086, 7.850054], [5.375735, 2.698827, 7.888], [4.84858, 6.46774, 7.850054], [6.98041, 4.858465, 7.850054], [3.77106, 0.539189, 7.850054], [5.092076, 4.553078, 6.030579], [1.856399, 0.295693, 6.030579], [4.032338, -1.331364, 5.776985], [8.895071, 5.101961, 6.030579], [5.659394, 0.844576, 6.030579]]}}, {"cell": "Σ5(100) twist boundary with one Ag", "site": "in place of one Rh, 0.0 Å from site 2, 12 neighbours at 2.78–2.84 Å and the next at 3.78", "energy_from_the_grain_eV": -0.687, "k_mesh": [4, 4, 2], "energy_eV": -642704.4400478457, "stress_GPa": [[0.2046, 0.0, -0.0], [0.0, 0.2046, -0.0], [-0.0, -0.0, -0.6721]], "total_site_moment_bohr_magnetons": 0.0, "start_made_by": "relaxation in the learned potential PET-OMat", "start_angstrom": {"symbols": ["Rh", "Rh", "Rh", "Rh", "Rh", "Rh", "Rh", "Rh", "Rh", "Rh", "Rh", "Rh", "Rh", "Rh", "Rh", "Rh", "Rh", "Rh", "Rh", "Rh", "Rh", "Rh", "Rh", "Rh", "Rh", "Rh", "Rh", "Rh", "Rh", "Rh", "Rh", "Rh", "Rh", "Rh", "Rh", "Rh", "Rh", "Rh", "Rh", "Rh", "Rh", "Rh", "Rh", "Rh", "Rh", "Rh", "Rh", "Rh", "Rh", "Rh", "Rh", "Rh", "Rh", "Rh", "Rh", "Rh", "Rh", "Rh", "Rh", "Rh", "Rh", "Rh", "Rh", "Rh", "Rh", "Rh", "Rh", "Rh", "Rh", "Rh", "Rh", "Rh", "Rh", "Rh", "Rh", "Rh", "Rh", "Rh", "Rh", "Rh", "Rh", "Rh", "Rh", "Rh", "Rh", "Rh", "Rh", "Rh", "Rh", "Rh", "Rh", "Rh", "Rh", "Rh", "Rh", "Rh", "Rh", "Ag", "Rh", "Rh"], "cell": [[8.060381, -2.686794, 0.0], [2.686794, 8.060381, 0.0], [0.0, 0.0, 19.503282]], "positions": [[8.093139, 2.698569, 15.786676], [2.659765, 2.706024, 15.786676], [2.685932, 5.359196, 15.786676], [8.063245, -2.671292, 15.533759], [8.066972, 0.045395, 15.786676], [9.418768, 4.050671, 17.603738], [4.038034, 4.033568, 17.603738], [6.71487, 1.371024, 17.603738], [1.334136, 1.353921, 17.603738], [1.346261, 4.045693, 17.639263], [0.002864, 0.015502, 0.007995], [8.054151, 0.000488, 0.010813], [8.048233, 2.71139, 0.010813], [2.704671, 2.693201, 0.010813], [2.698753, 5.404103, 0.010813], [1.333648, 1.362339, 1.914271], [1.346261, 4.045693, 1.883236], [9.419257, 4.042253, 1.914271], [4.029616, 4.033079, 1.914271], [6.723288, 1.371512, 1.914271], [2.661697, 2.712523, 3.746398], [2.679432, 5.361128, 3.746398], [5.376452, 2.702296, 3.996275], [8.073471, 0.043463, 3.746398], [8.091207, 2.69207, 3.746398], [2.975086, 6.222065, 13.501205], [7.777817, -0.817474, 13.501205], [7.23027, 2.987724, 13.501205], [9.406642, 1.358899, 13.755886], [3.522633, 2.416867, 13.501205], [7.534606, 1.10172, 11.68382], [1.60344, 2.173656, 11.68382], [9.149464, 3.230935, 11.68382], [3.218299, 4.302871, 11.68382], [5.376452, 2.702296, 11.646234], [9.406642, 1.358899, 9.779942], [3.477657, 2.434639, 9.776666], [2.957314, 6.177088, 9.776666], [7.795588, -0.772497, 9.776666], [7.275247, 2.969953, 9.776666], [3.215759, 4.303528, 7.866515], [8.063245, -2.671292, 7.901481], [7.537146, 1.101064, 7.866515], [1.604096, 2.176196, 7.866515], [9.148807, 3.228395, 7.866515], [7.77261, -0.811102, 6.04375], [7.236642, 2.992931, 6.04375], [9.406642, 1.358899, 5.782148], [3.516261, 2.41166, 6.04375], [2.980293, 6.215693, 6.04375], [2.72073, 0.011518, 15.786442], [8.032172, 5.393074, 15.786442], [5.372467, -0.01557, 15.786442], [5.376452, 2.702296, 15.533759], [5.380437, 5.420162, 15.786442], [4.044716, 1.361982, 17.60509], [6.722931, -1.339556, 17.60509], [4.029972, 6.744148, 17.60509], [6.708186, 4.042609, 17.60509], [4.033055, -1.327895, 17.642745], [5.376452, 2.702296, 0.007995], [5.363905, 5.37955, 0.013891], [2.680119, 0.028049, 0.013891], [8.072786, 5.376542, 0.013891], [5.388999, 0.025041, 0.013891], [6.707868, 4.037005, 1.923711], [4.033055, -1.327895, 1.904592], [4.045035, 1.367587, 1.923711], [6.728536, -1.339875, 1.923711], [4.024367, 6.744466, 1.923711], [8.058199, 5.378679, 3.721287], [5.386862, 0.010457, 3.721287], [8.063245, -2.671292, 3.996275], [5.366043, 5.394135, 3.721287], [2.694703, 0.025912, 3.721287], [5.660358, 0.848283, 13.500941], [5.092547, 4.556309, 13.500941], [1.856878, 0.299408, 13.500941], [4.033055, -1.327895, 13.753129], [8.896026, 5.105183, 13.500941], [4.849663, 6.471399, 11.68322], [6.980937, 4.862299, 11.68322], [3.771968, 0.542292, 11.68322], [5.903241, -1.066808, 11.68322], [8.063245, -2.671292, 11.646234], [4.033055, -1.327895, 9.760895], [8.849384, 5.117628, 9.772756], [5.647914, 0.801642, 9.772756], [5.10499, 4.60295, 9.772756], [1.903519, 0.286964, 9.772756], [5.920518, -1.064171, 7.873065], [5.376452, 2.702296, 7.901481], [4.832386, 6.468763, 7.873065], [6.983574, 4.845022, 7.873065], [3.769331, 0.559569, 7.873065], [5.055229, 4.524101, 6.022101], [1.824671, 0.336726, 6.022101], [4.033055, -1.327895, 5.760107], [8.928234, 5.067865, 6.022101], [5.697676, 0.88049, 6.022101]]}, "relaxed_by_dft_angstrom": {"symbols": ["Rh", "Rh", "Rh", "Rh", "Rh", "Rh", "Rh", "Rh", "Rh", "Rh", "Rh", "Rh", "Rh", "Rh", "Rh", "Rh", "Rh", "Rh", "Rh", "Rh", "Rh", "Rh", "Rh", "Rh", "Rh", "Rh", "Rh", "Rh", "Rh", "Rh", "Rh", "Rh", "Rh", "Rh", "Rh", "Rh", "Rh", "Rh", "Rh", "Rh", "Rh", "Rh", "Rh", "Rh", "Rh", "Rh", "Rh", "Rh", "Rh", "Rh", "Rh", "Rh", "Rh", "Rh", "Rh", "Rh", "Rh", "Rh", "Rh", "Rh", "Rh", "Rh", "Rh", "Rh", "Rh", "Rh", "Rh", "Rh", "Rh", "Rh", "Rh", "Rh", "Rh", "Rh", "Rh", "Rh", "Rh", "Rh", "Rh", "Rh", "Rh", "Rh", "Rh", "Rh", "Rh", "Rh", "Rh", "Rh", "Rh", "Rh", "Rh", "Rh", "Rh", "Rh", "Rh", "Rh", "Rh", "Ag", "Rh", "Rh"], "cell": [[8.060381, -2.686794, 0.0], [2.686794, 8.060381, 0.0], [0.0, 0.0, 19.503282]], "positions": [[8.092014, 2.69922, 15.787625], [2.66089, 2.705372, 15.787625], [2.686582, 5.360321, 15.787625], [8.063245, -2.671292, 15.537564], [8.066321, 0.04427, 15.787625], [9.418399, 4.050994, 17.602761], [4.038356, 4.033936, 17.602761], [6.714547, 1.370655, 17.602761], [1.334505, 1.353598, 17.602761], [1.346261, 4.045693, 17.637593], [0.002864, 0.015502, 0.009553], [8.053914, 0.003183, 0.010892], [8.050927, 2.711627, 0.010892], [2.701977, 2.692964, 0.010892], [2.69899, 5.401408, 0.010892], [1.333489, 1.361381, 1.916252], [1.346261, 4.045693, 1.887731], [9.419415, 4.04321, 1.916252], [4.030573, 4.03292, 1.916252], [6.722331, 1.371671, 1.916252], [2.663136, 2.710322, 3.747634], [2.681633, 5.362567, 3.747634], [5.376452, 2.702296, 3.991607], [8.071271, 0.042025, 3.747634], [8.089768, 2.69427, 3.747634], [2.974001, 6.221157, 13.501545], [7.778903, -0.816565, 13.501545], [7.231179, 2.986638, 13.501545], [9.406642, 1.358899, 13.751761], [3.521725, 2.417953, 13.501545], [7.535549, 1.102113, 11.683424], [1.603047, 2.174599, 11.683424], [9.149856, 3.229992, 11.683424], [3.217355, 4.302479, 11.683424], [5.376452, 2.702296, 11.646134], [9.406642, 1.358899, 9.780459], [3.478564, 2.436008, 9.774655], [2.955946, 6.177996, 9.774655], [7.796958, -0.773404, 9.774655], [7.274339, 2.968583, 9.774655], [3.218693, 4.302347, 7.865859], [8.063245, -2.671292, 7.897286], [7.534211, 1.102245, 7.865859], [1.602916, 2.173261, 7.865859], [9.149988, 3.23133, 7.865859], [7.767511, -0.807807, 6.044234], [7.239936, 2.99803, 6.044234], [9.406642, 1.358899, 5.791215], [3.512967, 2.406561, 6.044234], [2.985393, 6.212399, 6.044234], [2.719781, 0.011885, 15.78646], [8.033122, 5.392707, 15.78646], [5.372834, -0.014621, 15.78646], [5.376452, 2.702296, 15.537564], [5.380069, 5.419213, 15.78646], [4.045101, 1.361811, 17.605674], [6.722761, -1.339941, 17.605674], [4.030143, 6.744533, 17.605674], [6.707802, 4.04278, 17.605674], [4.033055, -1.327895, 17.642413], [5.376452, 2.702296, 0.009553], [5.363398, 5.378957, 0.012696], [2.679525, 0.028556, 0.012696], [8.073378, 5.376035, 0.012696], [5.389506, 0.025635, 0.012696], [6.707841, 4.038757, 1.922111], [4.033055, -1.327895, 1.901945], [4.045063, 1.365835, 1.922111], [6.726784, -1.339903, 1.922111], [4.026119, 6.744494, 1.922111], [8.060197, 5.374533, 3.721684], [5.391008, 0.012454, 3.721684], [8.063245, -2.671292, 3.991607], [5.361895, 5.392138, 3.721684], [2.692706, 0.030059, 3.721684], [5.66003, 0.848207, 13.500789], [5.092874, 4.556384, 13.500789], [1.856953, 0.29908, 13.500789], [4.033055, -1.327895, 13.74955], [8.895951, 5.105512, 13.500789], [4.848453, 6.470351, 11.683382], [6.981984, 4.86109, 11.683382], [3.770919, 0.543501, 11.683382], [5.904451, -1.065759, 11.683382], [8.063245, -2.671292, 11.646134], [4.033055, -1.327895, 9.767008], [8.849524, 5.118306, 9.773134], [5.647235, 0.801781, 9.773134], [5.105669, 4.602811, 9.773134], [1.903379, 0.286285, 9.773134], [5.91796, -1.067769, 7.875063], [5.376452, 2.702296, 7.897286], [4.834944, 6.472361, 7.875063], [6.979974, 4.847581, 7.875063], [3.77293, 0.55701, 7.875063], [5.055229, 4.524523, 6.019151], [1.825092, 0.336725, 6.019151], [4.033055, -1.327895, 5.764802], [8.927812, 5.067866, 6.019151], [5.697675, 0.880068, 6.019151]]}}, {"cell": "Σ5(100) twist boundary with one Ag", "site": "in place of one Rh, 0.1 Å from site 1, with like sites only 2.46 Å apart, 10 neighbours at 2.53–2.82 Å and the next at 3.29", "energy_from_the_grain_eV": -0.313, "k_mesh": [4, 4, 2], "energy_eV": -642704.0636025836, "stress_GPa": [[0.1799, 0.0747, 0.3302], [0.0747, 0.3082, 0.1202], [0.3302, 0.1202, -0.841]], "total_site_moment_bohr_magnetons": 0.0, "start_made_by": "relaxation in the learned potential PET-OMat", "start_angstrom": {"symbols": ["Rh", "Rh", "Rh", "Rh", "Rh", "Rh", "Rh", "Rh", "Rh", "Rh", "Rh", "Rh", "Rh", "Rh", "Rh", "Rh", "Rh", "Rh", "Rh", "Rh", "Rh", "Rh", "Rh", "Rh", "Rh", "Rh", "Rh", "Rh", "Rh", "Rh", "Rh", "Rh", "Rh", "Rh", "Rh", "Rh", "Rh", "Rh", "Rh", "Rh", "Rh", "Rh", "Rh", "Rh", "Rh", "Rh", "Rh", "Rh", "Rh", "Rh", "Rh", "Rh", "Rh", "Rh", "Rh", "Rh", "Rh", "Rh", "Rh", "Rh", "Rh", "Rh", "Rh", "Rh", "Rh", "Rh", "Rh", "Rh", "Rh", "Rh", "Rh", "Rh", "Rh", "Rh", "Ag", "Rh", "Rh", "Rh", "Rh", "Rh", "Rh", "Rh", "Rh", "Rh", "Rh", "Rh", "Rh", "Rh", "Rh", "Rh", "Rh", "Rh", "Rh", "Rh", "Rh", "Rh", "Rh", "Rh", "Rh", "Rh"], "cell": [[8.060381, -2.686794, 0.0], [2.686794, 8.060381, 0.0], [0.0, 0.0, 19.503282]], "positions": [[8.119964, 2.705856, 15.775508], [2.683071, 2.713581, 15.790905], [2.716307, 5.362902, 15.780401], [8.078858, -2.667514, 15.531433], [8.095898, 0.049212, 15.784583], [9.44313, 4.063154, 17.598816], [4.067306, 4.041172, 17.598372], [6.752046, 1.371029, 17.602787], [1.363486, 1.361463, 17.601694], [1.382872, 4.060159, 17.640491], [0.040178, 0.022057, 0.007811], [8.082646, 0.013382, 0.007509], [8.080892, 2.725543, 0.00145], [2.735268, 2.69425, 0.007397], [2.726717, 5.40973, -0.001953], [1.364158, 1.380716, 1.893905], [1.380324, 4.069352, 1.871529], [9.445437, 4.063275, 1.921519], [4.067646, 4.048563, 1.911007], [6.757439, 1.37564, 1.915678], [2.69012, 2.779854, 3.736382], [2.720056, 5.382709, 3.737171], [5.391273, 2.697008, 3.993225], [8.124013, 0.049442, 3.734384], [8.121423, 2.706487, 3.750213], [2.944558, 6.218147, 13.490238], [7.752862, -0.823988, 13.505227], [7.203438, 2.978276, 13.502963], [9.390214, 1.356141, 13.751126], [3.496842, 2.407786, 13.496877], [7.508953, 1.090004, 11.683569], [1.581322, 2.166827, 11.683699], [9.114261, 3.221499, 11.682549], [3.18654, 4.298949, 11.682849], [5.346876, 2.694997, 11.644402], [9.372626, 1.350205, 9.771567], [3.447836, 2.422574, 9.770605], [2.930726, 6.164952, 9.774978], [7.759159, -0.776112, 9.776184], [7.240306, 2.966524, 9.768868], [3.183992, 4.297343, 7.8547], [8.012042, -2.680186, 7.925406], [7.499904, 1.091043, 7.856601], [1.570601, 2.178564, 7.870257], [9.112858, 3.214479, 7.86063], [7.743069, -0.827783, 6.025031], [7.199971, 2.972622, 6.030478], [9.375839, 1.360593, 5.790087], [3.47424, 2.397042, 6.032208], [2.945707, 6.22095, 6.042038], [2.746878, 0.021115, 15.774363], [8.05764, 5.404046, 15.788842], [5.401928, -0.008083, 15.783458], [5.389873, 2.707428, 15.532043], [5.409928, 5.426341, 15.783258], [4.074591, 1.36998, 17.599227], [6.753339, -1.333296, 17.599588], [4.059294, 6.752532, 17.597852], [6.731196, 4.044288, 17.601347], [4.062378, -1.316659, 17.637527], [5.416928, 2.716183, 0.001162], [5.394763, 5.393756, 0.00803], [2.709991, 0.036103, 0.02345], [8.108107, 5.382704, 0.00542], [5.420197, 0.037553, 0.010142], [6.73814, 4.047898, 1.917185], [4.083876, -1.328416, 1.861056], [4.105876, 1.393949, 1.889874], [6.763467, -1.341284, 1.921337], [4.047264, 6.738077, 1.899485], [8.047969, 5.406949, 3.742166], [5.474261, -0.012478, 3.744934], [8.02632, -2.673094, 3.998739], [5.419157, 5.382576, 3.735934], [2.787217, 0.044572, 3.832226], [5.633743, 0.843122, 13.492806], [5.061545, 4.550719, 13.506772], [1.831532, 0.289655, 13.499442], [4.016119, -1.330753, 13.749483], [8.869737, 5.096516, 13.495792], [4.82103, 6.462623, 11.680833], [6.950163, 4.85179, 11.686387], [3.745303, 0.533576, 11.680183], [5.874028, -1.074629, 11.683259], [8.033013, -2.676451, 11.64257], [4.001287, -1.339866, 9.774991], [8.818576, 5.107081, 9.774533], [5.617861, 0.798739, 9.77047], [5.073719, 4.587543, 9.774197], [1.87055, 0.279665, 9.774698], [5.873107, -1.072637, 7.865353], [5.337687, 2.692324, 7.888359], [4.816226, 6.449458, 7.869148], [6.950215, 4.843465, 7.863346], [3.741352, 0.530132, 7.856088], [5.060559, 4.547205, 6.028805], [1.772178, 0.293227, 6.126069], [4.021119, -1.367773, 5.854079], [8.867287, 5.088597, 6.04717], [5.618205, 0.837556, 6.040025]]}, "relaxed_by_dft_angstrom": {"symbols": ["Rh", "Rh", "Rh", "Rh", "Rh", "Rh", "Rh", "Rh", "Rh", "Rh", "Rh", "Rh", "Rh", "Rh", "Rh", "Rh", "Rh", "Rh", "Rh", "Rh", "Rh", "Rh", "Rh", "Rh", "Rh", "Rh", "Rh", "Rh", "Rh", "Rh", "Rh", "Rh", "Rh", "Rh", "Rh", "Rh", "Rh", "Rh", "Rh", "Rh", "Rh", "Rh", "Rh", "Rh", "Rh", "Rh", "Rh", "Rh", "Rh", "Rh", "Rh", "Rh", "Rh", "Rh", "Rh", "Rh", "Rh", "Rh", "Rh", "Rh", "Rh", "Rh", "Rh", "Rh", "Rh", "Rh", "Rh", "Rh", "Rh", "Rh", "Rh", "Rh", "Rh", "Rh", "Ag", "Rh", "Rh", "Rh", "Rh", "Rh", "Rh", "Rh", "Rh", "Rh", "Rh", "Rh", "Rh", "Rh", "Rh", "Rh", "Rh", "Rh", "Rh", "Rh", "Rh", "Rh", "Rh", "Rh", "Rh", "Rh"], "cell": [[8.060381, -2.686794, 0.0], [2.686794, 8.060381, 0.0], [0.0, 0.0, 19.503282]], "positions": [[8.123023, 2.709624, 15.774833], [2.688885, 2.717218, 15.793561], [2.721294, 5.364172, 15.778981], [8.083091, -2.663832, 15.535991], [8.101355, 0.049721, 15.785971], [9.446441, 4.063832, 17.599062], [4.071047, 4.042733, 17.598635], [6.75542, 1.375034, 17.602613], [1.366174, 1.364024, 17.602235], [1.387296, 4.06309, 17.641435], [0.044989, 0.023944, 0.009017], [8.083675, 0.016999, 0.008396], [8.084398, 2.727591, 0.001582], [2.738311, 2.694776, 0.006389], [2.730801, 5.410404, -0.001066], [1.37002, 1.382542, 1.894183], [1.384349, 4.071777, 1.874225], [9.452417, 4.064223, 1.920107], [4.069318, 4.048127, 1.912437], [6.76021, 1.377459, 1.919867], [2.69658, 2.778187, 3.736527], [2.725148, 5.388901, 3.737259], [5.395649, 2.696333, 3.990573], [8.132499, 0.047156, 3.734136], [8.125786, 2.71097, 3.752263], [2.939506, 6.216975, 13.489219], [7.747522, -0.823396, 13.508215], [7.201605, 2.9742, 13.50285], [9.38582, 1.353815, 13.746126], [3.491182, 2.404357, 13.497453], [7.505272, 1.088489, 11.682931], [1.576785, 2.164378, 11.683292], [9.110975, 3.221422, 11.681056], [3.183178, 4.296482, 11.682895], [5.341824, 2.693428, 11.646056], [9.367548, 1.347769, 9.771156], [3.442117, 2.420552, 9.77148], [2.927985, 6.163007, 9.775214], [7.754266, -0.778728, 9.774225], [7.236746, 2.965246, 9.768783], [3.180451, 4.29548, 7.856038], [8.006402, -2.681214, 7.917002], [7.49545, 1.090503, 7.857506], [1.565472, 2.175584, 7.867568], [9.110214, 3.212955, 7.860293], [7.731902, -0.823966, 6.021128], [7.197473, 2.968088, 6.029734], [9.374572, 1.355947, 5.794812], [3.468045, 2.395029, 6.036196], [2.940525, 6.214409, 6.044204], [2.749415, 0.025405, 15.773594], [8.063603, 5.407478, 15.790848], [5.409656, -0.004733, 15.785006], [5.394661, 2.709641, 15.533012], [5.416097, 5.42513, 15.783963], [4.079233, 1.37125, 17.598502], [6.756331, -1.330411, 17.602515], [4.062151, 6.754106, 17.596231], [6.735614, 4.046058, 17.603376], [4.06609, -1.314594, 17.635027], [5.419854, 2.718641, 0.003211], [5.399647, 5.396268, 0.007106], [2.713453, 0.036309, 0.018256], [8.113149, 5.385719, 0.005935], [5.421493, 0.039724, 0.012173], [6.740416, 4.0491, 1.915918], [4.082694, -1.326394, 1.867266], [4.110174, 1.392415, 1.890306], [6.766138, -1.339982, 1.919932], [4.054311, 6.741213, 1.902767], [8.052768, 5.407486, 3.738426], [5.486655, -0.011736, 3.749414], [8.033807, -2.668925, 3.993324], [5.423894, 5.379968, 3.736559], [2.786434, 0.052926, 3.824027], [5.627482, 0.840188, 13.490958], [5.056267, 4.551597, 13.509108], [1.829439, 0.286067, 13.499802], [4.012615, -1.332113, 13.746188], [8.865306, 5.092885, 13.496204], [4.817257, 6.460202, 11.680571], [6.945866, 4.850665, 11.687079], [3.740655, 0.531554, 11.679196], [5.870765, -1.076634, 11.683592], [8.029984, -2.676789, 11.644186], [3.996748, -1.342719, 9.773333], [8.813081, 5.105464, 9.776005], [5.61521, 0.796389, 9.770911], [5.070983, 4.584779, 9.773636], [1.86471, 0.276692, 9.772043], [5.866825, -1.076121, 7.862783], [5.332752, 2.690791, 7.889471], [4.812635, 6.450537, 7.86774], [6.945925, 4.841708, 7.861403], [3.736877, 0.527905, 7.860373], [5.0584, 4.546376, 6.029241], [1.773243, 0.289909, 6.129248], [4.019446, -1.366897, 5.845322], [8.863448, 5.085598, 6.045958], [5.607317, 0.838184, 6.043166]]}}], "run_times": ["r²SCAN equation of state in the DFT code (1 atoms): 7 s on 16 vCPUs (AMD EPYC).", "vibrations with the learned potential PET-OMat (108 atoms): 112 s on 16 vCPUs (AMD EPYC).", "search for sites, and vibrations, with the learned potential PET-OMat, 4 runs (88 to 108 atoms): 69 to 202 s each on 16 vCPUs (AMD EPYC, Intel Xeon).", "r²SCAN relaxation, 13 runs (88 to 108 atoms): 40 to 361 s each on 16 vCPUs (AMD EPYC, Intel Xeon).", "search for the boundary's structure with the learned potential PET-OMat, 3 runs (88 to 100 atoms): 59 to 96 s each on 16 vCPUs (AMD EPYC)."]}